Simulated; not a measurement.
{"material": "Sb in Co at 650 K", "family": "solutes at the grain boundaries of liners, plugs and other chip metals", "design": {"metal": "Co", "solute": "Sb", "kelvin": 650}, "subject": "A solute's segregation to high-angle grain boundaries of a metal", "method": "The DFT code: r²SCAN with PAW at 420 eV and Gaussian smearing of 0.2 eV, extrapolated to none, with spin where the host is Co, and a starting spin on solutes that may keep one. One solute lies in a crystal of 96 to 128 atoms, or at one of three high-angle boundaries in a periodic bicrystal of 80 to 112. The learned potential PET-OMat (or PET-MAD, for Ti, and for O and F in Co, Mo and W) picks up to four sites at each, and DFT relaxes them. The boundaries' widths, the harmonic vibrations and the thermal expansion come from such a potential. White and Coghlan's isotherm combines the sites. Each energy is corrected, from DFT's stress, for the strain that the cell would release if the grain could swell or the boundary widen. The boundary's stiffness is the potential's.", "check_against_measurements": {"summary": "No usable free energy of one solute was found measured in any of these metals, so the checks are on others. On fourteen pairs in Cu, Ni, Al, Pt and Nb, the change between two solutes was 0.28 eV off, against 0.46 for predicting no change, and on ten in Fe it was 0.55 against 0.35, mostly since P and S were 1.1 and 0.7 eV too strong, with nearly every large change in the right direction. The measured values were about 0.6 of ours, so the error grows with the strength. Four pairs in hcp metals were checked, which is too few for a verdict. Ca and Y in Mg (−0.37 and −0.25 eV) were near the −0.32 and −0.27 that we derived from single boundaries' profiles (Mouhib 2024, whose own value from the peak is about −0.16, and Robson 2016). Co and Cr in Zr were too strong by 1.2 and 0.5 eV, against tracer diffusion's −0.07 and 0 (Corvalán Moya 2007), and the cause is unchecked. In an as-grown Ru film, which needn't be at equilibrium, one impurity that segregates in our calculation wasn't enriched at the boundaries (Wang and co-workers). Nothing checks the deepest site or the added volume, and the clean boundaries' energies, which the reports print, failed a check against hot metals, by threefold in W and Mo.", "properties": {"free energy of segregation to the boundaries": {"bar": "unchecked", "least_change_taken_as_resolved": "0.7 eV"}}, "failed": {"a clean boundary's energy": "an error in a change of 0.60 in the logarithm, against a bar of 0.30 and 0.50 for predicting no change"}}, "limits": "Three ordered boundaries stand for a polycrystal's. The sites fill independently, so solutes neither attract nor repel one another, beyond their own images 5 to 10 Å away. Whether the solute would dissolve or precipitate isn't tested. A site is set aside if the boundary rebuilds around it and stays so without the solute. In the small cell one grain can slide about 1 Å towards a solute. Such sites are kept, and their number is rough. A solute with no preference comes out near −0.05 eV, since the sites that are counted can make several monolayers. The boundaries in Ti, hcp Co and Au include twins or other boundaries of low energy, since some that are more general rebuild in the potential. r²SCAN in the DFT code gives hcp Co a fault of −75 mJ/m², against a measured 27 (Korner 1983), and magnetises Pd, which is held nonmagnetic here. The causes are unchecked. A solute with spin starts from one state in each cell, and no lower one is sought. In test cells of non-magnetic metals, of which only Cu's had a grain boundary, other starts lowered none by more than 0.13 eV, except Co in Au (0.7 eV). At the twist boundaries of Ti and hcp Co, the k-mesh lacks some of the cell's symmetry along its long axis, which the DFT code may warn of. The effect wasn't measured.", "values": [{"property": "volume that one dissolved atom adds", "value": 8.736, "unit": "Å³"}, {"property": "free energy of segregation to the boundaries", "value": -0.845, "unit": "eV"}, {"property": "segregation energy at the deepest site that was calculated", "value": -1.075, "unit": "eV"}], "free_energy_of_segregation_eV_by_kelvin": {"400": -0.821, "500": -0.836, "600": -0.844, "700": -0.846, "800": -0.848, "900": -0.849}, "report": "Co is fcc here, with a = 3.514 Å and a bulk modulus of 210 GPa, and is ferromagnetic, with 1.95 µB an atom.\nIn the grain, Sb (in place of one Co, 12 neighbours at 2.58 Å and the next at 3.52) changes the volume by +8.74 Å³, or +81% of one Co atom's. The learned potential PET-OMat relaxed that cell, and r²SCAN relaxed it further.\nThe energy to move one Sb from the grain to each site, without vibrations, so that a negative one attracts it. The learned potential PET-OMat picked and first relaxed these sites, and r²SCAN in the DFT code relaxed them further wherever its forces asked for that. A site's number names a place in that clean boundary, and is the same for every solute in this metal. Its count can take in other sites that are nearly alike.\n  Σ5(210) tilt, clean 1.48 J/m² at 0 K:\n    -1.08 eV, counted as 7.2 sites/nm² (in place of one Co, 0.0 Å from site 3, 12 neighbours at 2.66–2.68 Å and the next at 3.51)\n    -0.68 eV, counted as 14.5 sites/nm² (in place of one Co, 0.2 Å from site 2, 11 neighbours at 2.52–2.85 Å and the next at 3.13)\n    -0.55 eV, counted as 14.5 sites/nm² (in place of one Co, 0.1 Å from site 1, with like sites only 2.18 Å apart, 10 neighbours at 2.34–2.74 Å and the next at 3.41)\n  Σ5(310) tilt, clean 1.42 J/m² at 0 K:\n    -0.92 eV, counted as 5.1 sites/nm² (in place of one Co, 0.1 Å from site 2, 14 neighbours at 2.62–2.84 Å and the next at 3.53)\n    -0.68 eV, counted as 5.1 sites/nm² (interstitial, 14 neighbours at 2.61–2.92 Å and the next at 3.41)\n    -0.55 eV, counted as 10.2 sites/nm² (in place of one Co, 0.1 Å from site 3, with like sites only 2.21 Å apart, 10 neighbours at 2.37–2.73 Å and the next at 3.36)\n  Σ5(100) twist, clean 1.22 J/m² at 0 K:\n    -0.81 eV, counted as 6.5 sites/nm² (in place of one Co, 0.0 Å from site 5, 12 neighbours at 2.60–2.68 Å and the next at 3.42)\n    -0.62 eV, counted as 19.4 sites/nm² (in place of one Co, 0.1 Å from site 3, 10 neighbours at 2.45–2.74 Å and the next at 3.28)\nTo the three boundaries together, at 650 K and a quarter of a monolayer, the free energy of segregation is -0.85 eV. It would be -0.80 without the vibrations and thermal expansion, which are the learned potential's, on the structures that it relaxed.", "cells": [{"cell": "clean grain", "dft_version": "0.2.0", "k_mesh": [6, 6, 6], "energy_eV": -554207.6411889852, "stress_GPa": [[0.1289, 0.0, -0.0], [0.0, 0.1289, 0.0], [-0.0, 0.0, 0.1289]], "total_site_moment_bohr_magnetons": 210.28, "start_made_by": "the ideal lattice", "start_angstrom": {"symbols": ["Co", "Co", "Co", "Co", "Co", "Co", "Co", "Co", "Co", "Co", "Co", "Co", "Co", "Co", "Co", "Co", "Co", "Co", "Co", "Co", "Co", "Co", "Co", "Co", "Co", "Co", "Co", "Co", "Co", "Co", "Co", "Co", "Co", "Co", "Co", "Co", "Co", "Co", "Co", "Co", "Co", "Co", "Co", "Co", "Co", "Co", "Co", "Co", "Co", "Co", "Co", "Co", "Co", "Co", "Co", "Co", "Co", "Co", "Co", "Co", "Co", "Co", "Co", "Co", "Co", "Co", "Co", "Co", "Co", "Co", "Co", "Co", "Co", "Co", "Co", "Co", "Co", "Co", "Co", "Co", "Co", "Co", "Co", "Co", "Co", "Co", "Co", "Co", "Co", "Co", "Co", "Co", "Co", "Co", "Co", "Co", "Co", "Co", "Co", "Co", "Co", "Co", "Co", "Co", "Co", "Co", "Co", "Co"], "cell": [[10.5414, 0.0, 0.0], [0.0, 10.5414, 0.0], [0.0, 0.0, 10.5414]], "positions": [[0.0, 0.0, 0.0], [0.0, 1.7569, 1.7569], [1.7569, 0.0, 1.7569], [1.7569, 1.7569, 0.0], [0.0, 0.0, 3.5138], [0.0, 1.7569, 5.2707], [1.7569, 0.0, 5.2707], [1.7569, 1.7569, 3.5138], [0.0, 0.0, 7.0276], [0.0, 1.7569, 8.7845], [1.7569, 0.0, 8.7845], [1.7569, 1.7569, 7.0276], [0.0, 3.5138, 0.0], [0.0, 5.2707, 1.7569], [1.7569, 3.5138, 1.7569], [1.7569, 5.2707, 0.0], [0.0, 3.5138, 3.5138], [0.0, 5.2707, 5.2707], [1.7569, 3.5138, 5.2707], [1.7569, 5.2707, 3.5138], [0.0, 3.5138, 7.0276], [0.0, 5.2707, 8.7845], [1.7569, 3.5138, 8.7845], [1.7569, 5.2707, 7.0276], [0.0, 7.0276, 0.0], [0.0, 8.7845, 1.7569], [1.7569, 7.0276, 1.7569], [1.7569, 8.7845, 0.0], [0.0, 7.0276, 3.5138], [0.0, 8.7845, 5.2707], [1.7569, 7.0276, 5.2707], [1.7569, 8.7845, 3.5138], [0.0, 7.0276, 7.0276], [0.0, 8.7845, 8.7845], [1.7569, 7.0276, 8.7845], [1.7569, 8.7845, 7.0276], [3.5138, 0.0, 0.0], [3.5138, 1.7569, 1.7569], [5.2707, 0.0, 1.7569], [5.2707, 1.7569, 0.0], [3.5138, 0.0, 3.5138], [3.5138, 1.7569, 5.2707], [5.2707, 0.0, 5.2707], [5.2707, 1.7569, 3.5138], [3.5138, 0.0, 7.0276], [3.5138, 1.7569, 8.7845], [5.2707, 0.0, 8.7845], [5.2707, 1.7569, 7.0276], [3.5138, 3.5138, 0.0], [3.5138, 5.2707, 1.7569], [5.2707, 3.5138, 1.7569], [5.2707, 5.2707, 0.0], [3.5138, 3.5138, 3.5138], [3.5138, 5.2707, 5.2707], [5.2707, 3.5138, 5.2707], [5.2707, 5.2707, 3.5138], [3.5138, 3.5138, 7.0276], [3.5138, 5.2707, 8.7845], [5.2707, 3.5138, 8.7845], [5.2707, 5.2707, 7.0276], [3.5138, 7.0276, 0.0], [3.5138, 8.7845, 1.7569], [5.2707, 7.0276, 1.7569], [5.2707, 8.7845, 0.0], [3.5138, 7.0276, 3.5138], [3.5138, 8.7845, 5.2707], [5.2707, 7.0276, 5.2707], [5.2707, 8.7845, 3.5138], [3.5138, 7.0276, 7.0276], [3.5138, 8.7845, 8.7845], [5.2707, 7.0276, 8.7845], [5.2707, 8.7845, 7.0276], [7.0276, 0.0, 0.0], [7.0276, 1.7569, 1.7569], [8.7845, 0.0, 1.7569], [8.7845, 1.7569, 0.0], [7.0276, 0.0, 3.5138], [7.0276, 1.7569, 5.2707], [8.7845, 0.0, 5.2707], [8.7845, 1.7569, 3.5138], [7.0276, 0.0, 7.0276], [7.0276, 1.7569, 8.7845], [8.7845, 0.0, 8.7845], [8.7845, 1.7569, 7.0276], [7.0276, 3.5138, 0.0], [7.0276, 5.2707, 1.7569], [8.7845, 3.5138, 1.7569], [8.7845, 5.2707, 0.0], [7.0276, 3.5138, 3.5138], [7.0276, 5.2707, 5.2707], [8.7845, 3.5138, 5.2707], [8.7845, 5.2707, 3.5138], [7.0276, 3.5138, 7.0276], [7.0276, 5.2707, 8.7845], [8.7845, 3.5138, 8.7845], [8.7845, 5.2707, 7.0276], [7.0276, 7.0276, 0.0], [7.0276, 8.7845, 1.7569], [8.7845, 7.0276, 1.7569], [8.7845, 8.7845, 0.0], [7.0276, 7.0276, 3.5138], [7.0276, 8.7845, 5.2707], [8.7845, 7.0276, 5.2707], [8.7845, 8.7845, 3.5138], [7.0276, 7.0276, 7.0276], [7.0276, 8.7845, 8.7845], [8.7845, 7.0276, 8.7845], [8.7845, 8.7845, 7.0276]]}, "relaxed_by_dft_angstrom": {"symbols": ["Co", "Co", "Co", "Co", "Co", "Co", "Co", "Co", "Co", "Co", "Co", "Co", "Co", "Co", "Co", "Co", "Co", "Co", "Co", "Co", "Co", "Co", "Co", "Co", "Co", "Co", "Co", "Co", "Co", "Co", "Co", "Co", "Co", "Co", "Co", "Co", "Co", "Co", "Co", "Co", "Co", "Co", "Co", "Co", "Co", "Co", "Co", "Co", "Co", "Co", "Co", "Co", "Co", "Co", "Co", "Co", "Co", "Co", "Co", "Co", "Co", "Co", "Co", "Co", "Co", "Co", "Co", "Co", "Co", "Co", "Co", "Co", "Co", "Co", "Co", "Co", "Co", "Co", "Co", "Co", "Co", "Co", "Co", "Co", "Co", "Co", "Co", "Co", "Co", "Co", "Co", "Co", "Co", "Co", "Co", "Co", "Co", "Co", "Co", "Co", "Co", "Co", "Co", "Co", "Co", "Co", "Co", "Co"], "cell": [[10.5414, 0.0, 0.0], [0.0, 10.5414, 0.0], [0.0, 0.0, 10.5414]], "positions": [[0.0, 0.0, 0.0], [0.0, 1.7569, 1.7569], [1.7569, 0.0, 1.7569], [1.7569, 1.7569, 0.0], [0.0, 0.0, 3.5138], [0.0, 1.7569, 5.2707], [1.7569, 0.0, 5.2707], [1.7569, 1.7569, 3.5138], [0.0, 0.0, 7.0276], [0.0, 1.7569, 8.7845], [1.7569, 0.0, 8.7845], [1.7569, 1.7569, 7.0276], [0.0, 3.5138, 0.0], [0.0, 5.2707, 1.7569], [1.7569, 3.5138, 1.7569], [1.7569, 5.2707, 0.0], [0.0, 3.5138, 3.5138], [0.0, 5.2707, 5.2707], [1.7569, 3.5138, 5.2707], [1.7569, 5.2707, 3.5138], [0.0, 3.5138, 7.0276], [0.0, 5.2707, 8.7845], [1.7569, 3.5138, 8.7845], [1.7569, 5.2707, 7.0276], [0.0, 7.0276, 0.0], [0.0, 8.7845, 1.7569], [1.7569, 7.0276, 1.7569], [1.7569, 8.7845, 0.0], [0.0, 7.0276, 3.5138], [0.0, 8.7845, 5.2707], [1.7569, 7.0276, 5.2707], [1.7569, 8.7845, 3.5138], [0.0, 7.0276, 7.0276], [0.0, 8.7845, 8.7845], [1.7569, 7.0276, 8.7845], [1.7569, 8.7845, 7.0276], [3.5138, 0.0, 0.0], [3.5138, 1.7569, 1.7569], [5.2707, 0.0, 1.7569], [5.2707, 1.7569, 0.0], [3.5138, 0.0, 3.5138], [3.5138, 1.7569, 5.2707], [5.2707, 0.0, 5.2707], [5.2707, 1.7569, 3.5138], [3.5138, 0.0, 7.0276], [3.5138, 1.7569, 8.7845], [5.2707, 0.0, 8.7845], [5.2707, 1.7569, 7.0276], [3.5138, 3.5138, 0.0], [3.5138, 5.2707, 1.7569], [5.2707, 3.5138, 1.7569], [5.2707, 5.2707, 0.0], [3.5138, 3.5138, 3.5138], [3.5138, 5.2707, 5.2707], [5.2707, 3.5138, 5.2707], [5.2707, 5.2707, 3.5138], [3.5138, 3.5138, 7.0276], [3.5138, 5.2707, 8.7845], [5.2707, 3.5138, 8.7845], [5.2707, 5.2707, 7.0276], [3.5138, 7.0276, 0.0], [3.5138, 8.7845, 1.7569], [5.2707, 7.0276, 1.7569], [5.2707, 8.7845, 0.0], [3.5138, 7.0276, 3.5138], [3.5138, 8.7845, 5.2707], [5.2707, 7.0276, 5.2707], [5.2707, 8.7845, 3.5138], [3.5138, 7.0276, 7.0276], [3.5138, 8.7845, 8.7845], [5.2707, 7.0276, 8.7845], [5.2707, 8.7845, 7.0276], [7.0276, 0.0, 0.0], [7.0276, 1.7569, 1.7569], [8.7845, 0.0, 1.7569], [8.7845, 1.7569, 0.0], [7.0276, 0.0, 3.5138], [7.0276, 1.7569, 5.2707], [8.7845, 0.0, 5.2707], [8.7845, 1.7569, 3.5138], [7.0276, 0.0, 7.0276], [7.0276, 1.7569, 8.7845], [8.7845, 0.0, 8.7845], [8.7845, 1.7569, 7.0276], [7.0276, 3.5138, 0.0], [7.0276, 5.2707, 1.7569], [8.7845, 3.5138, 1.7569], [8.7845, 5.2707, 0.0], [7.0276, 3.5138, 3.5138], [7.0276, 5.2707, 5.2707], [8.7845, 3.5138, 5.2707], [8.7845, 5.2707, 3.5138], [7.0276, 3.5138, 7.0276], [7.0276, 5.2707, 8.7845], [8.7845, 3.5138, 8.7845], [8.7845, 5.2707, 7.0276], [7.0276, 7.0276, 0.0], [7.0276, 8.7845, 1.7569], [8.7845, 7.0276, 1.7569], [8.7845, 8.7845, 0.0], [7.0276, 7.0276, 3.5138], [7.0276, 8.7845, 5.2707], [8.7845, 7.0276, 5.2707], [8.7845, 8.7845, 3.5138], [7.0276, 7.0276, 7.0276], [7.0276, 8.7845, 8.7845], [8.7845, 7.0276, 8.7845], [8.7845, 8.7845, 7.0276]]}}, {"cell": "grain with one Sb", "site": "in place of one Co, 12 neighbours at 2.58 Å and the next at 3.52", "energy_from_the_grain_eV": 0.0, "dft_version": "0.2.0", "k_mesh": [6, 6, 6], "energy_eV": -555573.8685525247, "stress_GPa": [[-1.4366, -0.0, -0.0], [-0.0, -1.4366, 0.0], [-0.0, 0.0, -1.4366]], "total_site_moment_bohr_magnetons": 207.16, "start_made_by": "relaxation in the learned potential PET-OMat", "start_angstrom": {"symbols": ["Sb", "Co", "Co", "Co", "Co", "Co", "Co", "Co", "Co", "Co", "Co", "Co", "Co", "Co", "Co", "Co", "Co", "Co", "Co", "Co", "Co", "Co", "Co", "Co", "Co", "Co", "Co", "Co", "Co", "Co", "Co", "Co", "Co", "Co", "Co", "Co", "Co", "Co", "Co", "Co", "Co", "Co", "Co", "Co", "Co", "Co", "Co", "Co", "Co", "Co", "Co", "Co", "Co", "Co", "Co", "Co", "Co", "Co", "Co", "Co", "Co", "Co", "Co", "Co", "Co", "Co", "Co", "Co", "Co", "Co", "Co", "Co", "Co", "Co", "Co", "Co", "Co", "Co", "Co", "Co", "Co", "Co", "Co", "Co", "Co", "Co", "Co", "Co", "Co", "Co", "Co", "Co", "Co", "Co", "Co", "Co", "Co", "Co", "Co", "Co", "Co", "Co", "Co", "Co", "Co", "Co", "Co", "Co"], "cell": [[10.5414, 0.0, 0.0], [0.0, 10.5414, 0.0], [0.0, 0.0, 10.5414]], "positions": [[0.001141, 0.002503, 0.005775], [0.001141, 1.840538, 1.84381], [1.839177, 0.002503, 1.84381], [1.839177, 1.840538, 0.005775], [0.001141, 0.002503, 3.522696], [0.001141, 1.760052, 5.276475], [1.758691, 0.002503, 5.276475], [1.768127, 1.769489, 3.530912], [0.001141, 0.002503, 7.030254], [0.001141, 1.840538, 8.70914], [1.839177, 0.002503, 8.70914], [1.768127, 1.769489, 7.022038], [0.001141, 3.519424, 0.005775], [0.001141, 5.273203, 1.763324], [1.768127, 3.52764, 1.772761], [1.758691, 5.273203, 0.005775], [0.001141, 3.528111, 3.531383], [0.001141, 5.273203, 5.276475], [1.762249, 3.52402, 5.276475], [1.762249, 5.273203, 3.527292], [0.001141, 3.528111, 7.021567], [0.001141, 5.273203, 8.789626], [1.768127, 3.52764, 8.780189], [1.762249, 5.273203, 7.025658], [0.001141, 7.026982, 0.005775], [0.001141, 8.705868, 1.84381], [1.768127, 7.018766, 1.772761], [1.839177, 8.705868, 0.005775], [0.001141, 7.018295, 3.531383], [0.001141, 8.786354, 5.276475], [1.762249, 7.022386, 5.276475], [1.768127, 8.776917, 3.530912], [0.001141, 7.018295, 7.021567], [0.001141, 8.705868, 8.70914], [1.768127, 7.018766, 8.780189], [1.768127, 8.776917, 7.022038], [3.518062, 0.002503, 0.005775], [3.526278, 1.769489, 1.772761], [5.271841, 0.002503, 1.763324], [5.271841, 1.760052, 0.005775], [3.52675, 0.002503, 3.531383], [3.522658, 1.763611, 5.276475], [5.271841, 0.002503, 5.276475], [5.271841, 1.763611, 3.527292], [3.52675, 0.002503, 7.021567], [3.526278, 1.769489, 8.780189], [5.271841, 0.002503, 8.789626], [5.271841, 1.763611, 7.025658], [3.52675, 3.528111, 0.005775], [3.522658, 5.273203, 1.766883], [5.271841, 3.52402, 1.766883], [5.271841, 5.273203, 0.005775], [3.520512, 3.521874, 3.525146], [3.51831, 5.273203, 5.276475], [5.271841, 3.519672, 5.276475], [5.271841, 5.273203, 3.522944], [3.520512, 3.521874, 7.027804], [3.522658, 5.273203, 8.786067], [5.271841, 3.52402, 8.786067], [5.271841, 5.273203, 7.030006], [3.52675, 7.018295, 0.005775], [3.526278, 8.776917, 1.772761], [5.271841, 7.022386, 1.766883], [5.271841, 8.786354, 0.005775], [3.520512, 7.024532, 3.525146], [3.522658, 8.782795, 5.276475], [5.271841, 7.026734, 5.276475], [5.271841, 8.782795, 3.527292], [3.520512, 7.024532, 7.027804], [3.526278, 8.776917, 8.780189], [5.271841, 7.022386, 8.786067], [5.271841, 8.782795, 7.025658], [7.025621, 0.002503, 0.005775], [7.017405, 1.769489, 1.772761], [8.704506, 0.002503, 1.84381], [8.704506, 1.840538, 0.005775], [7.016933, 0.002503, 3.531383], [7.021024, 1.763611, 5.276475], [8.784992, 0.002503, 5.276475], [8.775556, 1.769489, 3.530912], [7.016933, 0.002503, 7.021567], [7.017405, 1.769489, 8.780189], [8.704506, 0.002503, 8.70914], [8.775556, 1.769489, 7.022038], [7.016933, 3.528111, 0.005775], [7.021024, 5.273203, 1.766883], [8.775556, 3.52764, 1.772761], [8.784992, 5.273203, 0.005775], [7.023171, 3.521874, 3.525146], [7.025373, 5.273203, 5.276475], [8.781434, 3.52402, 5.276475], [8.781434, 5.273203, 3.527292], [7.023171, 3.521874, 7.027804], [7.021024, 5.273203, 8.786067], [8.775556, 3.52764, 8.780189], [8.781434, 5.273203, 7.025658], [7.016933, 7.018295, 0.005775], [7.017405, 8.776917, 1.772761], [8.775556, 7.018766, 1.772761], [8.704506, 8.705868, 0.005775], [7.023171, 7.024532, 3.525146], [7.021024, 8.782795, 5.276475], [8.781434, 7.022386, 5.276475], [8.775556, 8.776917, 3.530912], [7.023171, 7.024532, 7.027804], [7.017405, 8.776917, 8.780189], [8.775556, 7.018766, 8.780189], [8.775556, 8.776917, 7.022038]]}, "relaxed_by_dft_angstrom": {"symbols": ["Sb", "Co", "Co", "Co", "Co", "Co", "Co", "Co", "Co", "Co", "Co", "Co", "Co", "Co", "Co", "Co", "Co", "Co", "Co", "Co", "Co", "Co", "Co", "Co", "Co", "Co", "Co", "Co", "Co", "Co", "Co", "Co", "Co", "Co", "Co", "Co", "Co", "Co", "Co", "Co", "Co", "Co", "Co", "Co", "Co", "Co", "Co", "Co", "Co", "Co", "Co", "Co", "Co", "Co", "Co", "Co", "Co", "Co", "Co", "Co", "Co", "Co", "Co", "Co", "Co", "Co", "Co", "Co", "Co", "Co", "Co", "Co", "Co", "Co", "Co", "Co", "Co", "Co", "Co", "Co", "Co", "Co", "Co", "Co", "Co", "Co", "Co", "Co", "Co", "Co", "Co", "Co", "Co", "Co", "Co", "Co", "Co", "Co", "Co", "Co", "Co", "Co", "Co", "Co", "Co", "Co", "Co", "Co"], "cell": [[10.5414, 0.0, 0.0], [0.0, 10.5414, 0.0], [0.0, 0.0, 10.5414]], "positions": [[0.001141, 0.002503, 0.005775], [0.001141, 1.827469, 1.830741], [1.826108, 0.002503, 1.830741], [1.826108, 1.827469, 0.005775], [0.001141, 0.002503, 3.5262], [0.001141, 1.764375, 5.276475], [1.763013, 0.002503, 5.276475], [1.770524, 1.771886, 3.530996], [0.001141, 0.002503, 7.02675], [0.001141, 1.827469, 8.722209], [1.826108, 0.002503, 8.722209], [1.770524, 1.771886, 7.021954], [0.001141, 3.522928, 0.005775], [0.001141, 5.273203, 1.767647], [1.770524, 3.527724, 1.775158], [1.763013, 5.273203, 0.005775], [0.001141, 3.526271, 3.529543], [0.001141, 5.273203, 5.276475], [1.763021, 3.524668, 5.276475], [1.763021, 5.273203, 3.52794], [0.001141, 3.526271, 7.023407], [0.001141, 5.273203, 8.785303], [1.770524, 3.527724, 8.777792], [1.763021, 5.273203, 7.02501], [0.001141, 7.023478, 0.005775], [0.001141, 8.718937, 1.830741], [1.770524, 7.018682, 1.775158], [1.826108, 8.718937, 0.005775], [0.001141, 7.020135, 3.529543], [0.001141, 8.782031, 5.276475], [1.763021, 7.021738, 5.276475], [1.770524, 8.77452, 3.530996], [0.001141, 7.020135, 7.023407], [0.001141, 8.718937, 8.722209], [1.770524, 7.018682, 8.777792], [1.770524, 8.77452, 7.021954], [3.521567, 0.002503, 0.005775], [3.526362, 1.771886, 1.775158], [5.271841, 0.002503, 1.767647], [5.271841, 1.764375, 0.005775], [3.524909, 0.002503, 3.529543], [3.523307, 1.764382, 5.276475], [5.271841, 0.002503, 5.276475], [5.271841, 1.764382, 3.52794], [3.524909, 0.002503, 7.023407], [3.526362, 1.771886, 8.777792], [5.271841, 0.002503, 8.785303], [5.271841, 1.764382, 7.02501], [3.524909, 3.526271, 0.005775], [3.523307, 5.273203, 1.767654], [5.271841, 3.524668, 1.767654], [5.271841, 5.273203, 0.005775], [3.521134, 3.522496, 3.525768], [3.519656, 5.273203, 5.276475], [5.271841, 3.521018, 5.276475], [5.271841, 5.273203, 3.52429], [3.521134, 3.522496, 7.027182], [3.523307, 5.273203, 8.785296], [5.271841, 3.524668, 8.785296], [5.271841, 5.273203, 7.02866], [3.524909, 7.020135, 0.005775], [3.526362, 8.77452, 1.775158], [5.271841, 7.021738, 1.767654], [5.271841, 8.782031, 0.005775], [3.521134, 7.02391, 3.525768], [3.523307, 8.782024, 5.276475], [5.271841, 7.025388, 5.276475], [5.271841, 8.782024, 3.52794], [3.521134, 7.02391, 7.027182], [3.526362, 8.77452, 8.777792], [5.271841, 7.021738, 8.785296], [5.271841, 8.782024, 7.02501], [7.022116, 0.002503, 0.005775], [7.017321, 1.771886, 1.775158], [8.717575, 0.002503, 1.830741], [8.717575, 1.827469, 0.005775], [7.018774, 0.002503, 3.529543], [7.020376, 1.764382, 5.276475], [8.78067, 0.002503, 5.276475], [8.773159, 1.771886, 3.530996], [7.018774, 0.002503, 7.023407], [7.017321, 1.771886, 8.777792], [8.717575, 0.002503, 8.722209], [8.773159, 1.771886, 7.021954], [7.018774, 3.526271, 0.005775], [7.020376, 5.273203, 1.767654], [8.773159, 3.527724, 1.775158], [8.78067, 5.273203, 0.005775], [7.022548, 3.522496, 3.525768], [7.024026, 5.273203, 5.276475], [8.780662, 3.524668, 5.276475], [8.780662, 5.273203, 3.52794], [7.022548, 3.522496, 7.027182], [7.020376, 5.273203, 8.785296], [8.773159, 3.527724, 8.777792], [8.780662, 5.273203, 7.02501], [7.018774, 7.020135, 0.005775], [7.017321, 8.77452, 1.775158], [8.773159, 7.018682, 1.775158], [8.717575, 8.718937, 0.005775], [7.022548, 7.02391, 3.525768], [7.020376, 8.782024, 5.276475], [8.780662, 7.021738, 5.276475], [8.773159, 8.77452, 3.530996], [7.022548, 7.02391, 7.027182], [7.017321, 8.77452, 8.777792], [8.773159, 7.018682, 8.777792], [8.773159, 8.77452, 7.021954]]}}, {"cell": "clean Σ5(210) tilt boundary", "dft_version": "0.2.0", "k_mesh": [5, 4, 2], "energy_eV": -451566.4246210194, "stress_GPa": [[1.6314, -0.0106, 0.0351], [-0.0106, 3.216, 0.0229], [0.0351, 0.0229, 0.1059]], "total_site_moment_bohr_magnetons": 171.86, "start_made_by": "relaxation in the learned potential PET-OMat", "start_angstrom": {"symbols": ["Co", "Co", "Co", "Co", "Co", "Co", "Co", "Co", "Co", "Co", "Co", "Co", "Co", "Co", "Co", "Co", "Co", "Co", "Co", "Co", "Co", "Co", "Co", "Co", "Co", "Co", "Co", "Co", "Co", "Co", "Co", "Co", "Co", "Co", "Co", "Co", "Co", "Co", "Co", "Co", "Co", "Co", "Co", "Co", "Co", "Co", "Co", "Co", "Co", "Co", "Co", "Co", "Co", "Co", "Co", "Co", "Co", "Co", "Co", "Co", "Co", "Co", "Co", "Co", "Co", "Co", "Co", "Co", "Co", "Co", "Co", "Co", "Co", "Co", "Co", "Co", "Co", "Co", "Co", "Co", "Co", "Co", "Co", "Co", "Co", "Co", "Co", "Co"], "cell": [[7.0276, 0.0, 0.0], [0.0, 7.857096, -0.0], [-1.7569, -0.78571, 17.805987]], "positions": [[1.753147, 3.133728, 14.070207], [3.510207, 4.693011, 14.590036], [1.753363, 6.259583, 15.442981], [1.753302, 3.944539, 16.295298], [3.510115, 5.486709, 17.005949], [5.267083, -0.78548, 17.817278], [1.753352, 1.585137, 0.82262], [3.510165, 3.127307, 1.533271], [3.510104, 0.812263, 2.385587], [1.75326, 2.378835, 3.238532], [3.510319, 3.938118, 3.758361], [1.752694, 5.520577, 12.975297], [1.753119, 3.137698, 11.877654], [3.509909, 4.696283, 11.354159], [3.509965, 2.325697, 10.513047], [1.753144, 3.947771, 9.649158], [1.753283, 1.571649, 8.914284], [3.510322, 3.124075, 8.17941], [1.753502, 4.74615, 7.315522], [1.753558, 2.375563, 6.474409], [3.510348, 3.934149, 5.950914], [3.510773, 1.551269, 4.853271], [3.510047, 7.062276, 14.070207], [5.267107, 0.764463, 14.590036], [3.510263, 2.331036, 15.442981], [3.510202, 0.015991, 16.295298], [5.267015, 1.558161, 17.005949], [-0.003617, 3.143068, 17.817278], [3.510252, 5.513685, 0.82262], [5.267065, 7.055855, 1.533271], [5.267004, 4.740811, 2.385587], [3.51016, 6.307383, 3.238532], [5.267219, 0.00957, 3.758361], [3.509594, 1.59203, 12.975297], [3.510019, 7.066245, 11.877654], [5.266809, 0.767735, 11.354159], [5.266865, 6.254244, 10.513047], [3.510044, 0.019223, 9.649158], [3.510183, 5.500197, 8.914284], [5.267222, 7.052623, 8.17941], [3.510402, 0.817602, 7.315522], [3.510458, 6.304111, 6.474409], [5.267248, 0.005601, 5.950914], [5.267673, 5.479817, 4.853271], [5.266947, 3.133728, 14.070207], [-0.003593, 4.693011, 14.590036], [5.267163, 6.259583, 15.442981], [5.267102, 3.944539, 16.295298], [-0.003685, 5.486709, 17.005949], [1.753283, -0.78548, 17.817278], [5.267152, 1.585137, 0.82262], [-0.003635, 3.127307, 1.533271], [-0.003696, 0.812263, 2.385587], [5.26706, 2.378835, 3.238532], [-0.003481, 3.938118, 3.758361], [5.266494, 5.520577, 12.975297], [5.266919, 3.137698, 11.877654], [-0.003891, 4.696283, 11.354159], [-0.003835, 2.325697, 10.513047], [5.266944, 3.947771, 9.649158], [5.267083, 1.571649, 8.914284], [-0.003478, 3.124075, 8.17941], [5.267302, 4.74615, 7.315522], [5.267358, 2.375563, 6.474409], [-0.003452, 3.934149, 5.950914], [-0.003027, 1.551269, 4.853271], [-0.003753, 7.062276, 14.070207], [1.753307, 0.764463, 14.590036], [-0.003537, 2.331036, 15.442981], [-0.003598, 0.015991, 16.295298], [1.753215, 1.558161, 17.005949], [3.510183, 3.143068, 17.817278], [-0.003548, 5.513685, 0.82262], [1.753265, 7.055855, 1.533271], [1.753204, 4.740811, 2.385587], [-0.00364, 6.307383, 3.238532], [1.753419, 0.00957, 3.758361], [-0.004206, 1.59203, 12.975297], [-0.003781, 7.066245, 11.877654], [1.753009, 0.767735, 11.354159], [1.753065, 6.254244, 10.513047], [-0.003756, 0.019223, 9.649158], [-0.003617, 5.500197, 8.914284], [1.753422, 7.052623, 8.17941], [-0.003398, 0.817602, 7.315522], [-0.003342, 6.304111, 6.474409], [1.753448, 0.005601, 5.950914], [1.753873, 5.479817, 4.853271]]}, "relaxed_by_dft_angstrom": {"symbols": ["Co", "Co", "Co", "Co", "Co", "Co", "Co", "Co", "Co", "Co", "Co", "Co", "Co", "Co", "Co", "Co", "Co", "Co", "Co", "Co", "Co", "Co", "Co", "Co", "Co", "Co", "Co", "Co", "Co", "Co", "Co", "Co", "Co", "Co", "Co", "Co", "Co", "Co", "Co", "Co", "Co", "Co", "Co", "Co", "Co", "Co", "Co", "Co", "Co", "Co", "Co", "Co", "Co", "Co", "Co", "Co", "Co", "Co", "Co", "Co", "Co", "Co", "Co", "Co", "Co", "Co", "Co", "Co", "Co", "Co", "Co", "Co", "Co", "Co", "Co", "Co", "Co", "Co", "Co", "Co", "Co", "Co", "Co", "Co", "Co", "Co", "Co", "Co"], "cell": [[7.0276, 0.0, 0.0], [0.0, 7.857096, 0.0], [-1.7569, -0.78571, 17.805987]], "positions": [[1.753403, 3.126752, 14.063715], [3.510309, 4.68473, 14.605615], [1.753304, 6.254845, 15.459917], [1.75337, 3.94184, 16.287407], [3.510266, 5.491234, 17.007361], [5.267083, -0.78548, 17.817278], [1.753201, 1.580612, 0.821207], [3.510097, 3.130007, 1.541161], [3.510163, 0.817001, 2.368651], [1.753158, 2.387116, 3.222953], [3.510063, 3.945094, 3.764853], [1.753025, 5.52484, 12.976732], [1.752983, 3.131037, 11.879602], [3.509924, 4.687573, 11.351225], [3.509956, 2.321942, 10.498071], [1.753191, 3.946679, 9.653115], [1.753283, 1.571649, 8.914284], [3.510276, 3.125167, 8.175454], [1.753511, 4.749904, 7.330497], [1.753543, 2.384273, 6.477343], [3.510484, 3.940809, 5.948966], [3.510442, 1.547006, 4.851836], [3.510303, 7.0553, 14.063715], [5.267209, 0.756182, 14.605615], [3.510204, 2.326297, 15.459917], [3.51027, 0.013292, 16.287407], [5.267166, 1.562686, 17.007361], [-0.003617, 3.143068, 17.817278], [3.510101, 5.50916, 0.821207], [5.266997, 7.058555, 1.541161], [5.267063, 4.745549, 2.368651], [3.510058, 6.315664, 3.222953], [5.266963, 0.016546, 3.764853], [3.509925, 1.596292, 12.976732], [3.509883, 7.059585, 11.879602], [5.266824, 0.759025, 11.351225], [5.266856, 6.25049, 10.498071], [3.510091, 0.018131, 9.653115], [3.510183, 5.500197, 8.914284], [5.267176, 7.053715, 8.175454], [3.510411, 0.821356, 7.330497], [3.510443, 6.312821, 6.477343], [5.267384, 0.012261, 5.948966], [5.267342, 5.475554, 4.851836], [5.267203, 3.126752, 14.063715], [-0.003491, 4.68473, 14.605615], [5.267104, 6.254845, 15.459917], [5.26717, 3.94184, 16.287407], [-0.003534, 5.491234, 17.007361], [1.753283, -0.78548, 17.817278], [5.267001, 1.580612, 0.821207], [-0.003703, 3.130007, 1.541161], [-0.003637, 0.817001, 2.368651], [5.266958, 2.387116, 3.222953], [-0.003737, 3.945094, 3.764853], [5.266825, 5.52484, 12.976732], [5.266783, 3.131037, 11.879602], [-0.003876, 4.687573, 11.351225], [-0.003844, 2.321942, 10.498071], [5.266991, 3.946679, 9.653115], [5.267083, 1.571649, 8.914284], [-0.003524, 3.125167, 8.175454], [5.267311, 4.749904, 7.330497], [5.267343, 2.384273, 6.477343], [-0.003316, 3.940809, 5.948966], [-0.003358, 1.547006, 4.851836], [-0.003497, 7.0553, 14.063715], [1.753409, 0.756182, 14.605615], [-0.003596, 2.326297, 15.459917], [-0.00353, 0.013292, 16.287407], [1.753366, 1.562686, 17.007361], [3.510183, 3.143068, 17.817278], [-0.003699, 5.50916, 0.821207], [1.753197, 7.058555, 1.541161], [1.753263, 4.745549, 2.368651], [-0.003742, 6.315664, 3.222953], [1.753163, 0.016546, 3.764853], [-0.003875, 1.596292, 12.976732], [-0.003917, 7.059585, 11.879602], [1.753024, 0.759025, 11.351225], [1.753056, 6.25049, 10.498071], [-0.003709, 0.018131, 9.653115], [-0.003617, 5.500197, 8.914284], [1.753376, 7.053715, 8.175454], [-0.003389, 0.821356, 7.330497], [-0.003357, 6.312821, 6.477343], [1.753584, 0.012261, 5.948966], [1.753542, 5.475554, 4.851836]]}}, {"cell": "Σ5(210) tilt boundary with one Sb", "site": "in place of one Co, 0.0 Å from site 3, 12 neighbours at 2.66–2.68 Å and the next at 3.51", "energy_from_the_grain_eV": -1.075, "dft_version": "0.2.0", "k_mesh": [5, 4, 2], "energy_eV": -452933.71422024874, "stress_GPa": [[-0.1784, -0.0148, 0.0029], [-0.0148, 1.5837, -0.0171], [0.0029, -0.0171, -2.0245]], "total_site_moment_bohr_magnetons": 168.63, "start_made_by": "relaxation in the learned potential PET-OMat", "start_angstrom": {"symbols": ["Co", "Co", "Co", "Co", "Co", "Co", "Co", "Co", "Co", "Co", "Co", "Co", "Co", "Co", "Co", "Co", "Co", "Co", "Co", "Co", "Co", "Co", "Co", "Co", "Co", "Co", "Co", "Co", "Co", "Co", "Co", "Co", "Co", "Co", "Co", "Co", "Co", "Co", "Co", "Co", "Co", "Co", "Co", "Co", "Co", "Co", "Co", "Co", "Co", "Co", "Co", "Co", "Co", "Co", "Co", "Co", "Co", "Co", "Co", "Co", "Co", "Co", "Co", "Co", "Co", "Co", "Co", "Co", "Co", "Co", "Co", "Co", "Co", "Co", "Co", "Co", "Co", "Sb", "Co", "Co", "Co", "Co", "Co", "Co", "Co", "Co", "Co", "Co"], "cell": [[7.0276, 0.0, 0.0], [0.0, 7.857096, 0.0], [-1.7569, -0.78571, 17.805987]], "positions": [[1.808486, 3.157422, 14.086258], [3.510012, 4.690077, 14.663731], [1.759286, 6.244699, 15.491443], [1.755922, 3.939404, 16.330045], [3.510189, 5.486086, 17.048124], [5.274242, -0.793101, 17.845443], [1.752961, 1.579651, 0.845864], [3.50872, 3.133225, 1.573057], [3.509269, 0.824272, 2.383985], [1.752635, 2.396776, 3.2438], [3.510529, 3.958698, 3.77371], [1.769289, 5.50772, 12.981342], [1.807594, 3.164058, 11.86979], [3.50898, 4.698377, 11.30268], [3.510087, 2.337921, 10.445329], [1.756087, 3.951498, 9.624465], [1.756162, 1.581264, 8.86686], [3.510314, 3.133196, 8.142774], [1.749918, 4.759726, 7.317069], [1.753273, 2.400837, 6.441132], [3.510743, 3.962428, 5.943993], [3.509812, 1.554297, 4.84798], [3.510616, 7.038393, 14.070745], [5.194488, 0.741244, 14.746133], [3.510155, 2.33598, 15.525931], [3.510022, -0.001663, 16.326769], [5.263633, 1.560487, 17.061067], [-0.003857, 3.140523, 17.852103], [3.507318, 5.509827, 0.850373], [5.266624, 7.061701, 1.560945], [5.266244, 4.756238, 2.390681], [3.510823, 6.327878, 3.244767], [5.266751, 0.028744, 3.770791], [3.509945, 1.566575, 12.979323], [3.510021, 7.050535, 11.882305], [5.197695, 0.751768, 11.215167], [5.260085, 6.247872, 10.479624], [3.509976, 0.013116, 9.622518], [3.510207, 5.506108, 8.882932], [5.277068, 7.054076, 8.159416], [3.510437, 0.828663, 7.309696], [3.510035, 6.327525, 6.464423], [5.269248, 0.023743, 5.946413], [5.267846, 5.489618, 4.854552], [5.212079, 3.157882, 14.086021], [-0.00379, 4.677703, 14.638905], [5.261312, 6.244896, 15.491581], [5.264452, 3.939362, 16.329756], [-0.003645, 5.486114, 17.030011], [1.745734, -0.792942, 17.845352], [5.266842, 1.577162, 0.852731], [-0.002693, 3.132916, 1.572262], [-0.002846, 0.824177, 2.384223], [5.26694, 2.39783, 3.246563], [-0.004207, 3.960214, 3.770912], [5.250474, 5.50745, 12.981518], [5.212418, 3.165484, 11.869669], [-0.00395, 4.685336, 11.328236], [-0.004223, 2.367488, 10.401468], [5.264146, 3.951821, 9.624358], [5.26423, 1.581344, 8.866984], [-0.003587, 3.133654, 8.149171], [5.270905, 4.759725, 7.316844], [5.266659, 2.400548, 6.440472], [-0.003046, 3.956833, 5.939287], [-0.002587, 1.553297, 4.849185], [-0.003027, 6.978732, 14.091212], [1.82586, 0.741113, 14.746483], [-0.003604, 2.366216, 15.572124], [-0.003591, 0.008693, 16.305563], [1.756882, 1.56073, 17.061679], [3.509964, 3.143093, 17.862403], [-0.001315, 5.509672, 0.850675], [1.753037, 7.060023, 1.560238], [1.753705, 4.757333, 2.396003], [-0.004953, 6.328755, 3.2442], [1.753549, 0.026544, 3.770837], [-0.003431, 1.552118, 12.983305], [-0.002876, 6.986427, 11.863182], [1.821551, 0.75166, 11.214534], [1.760049, 6.247868, 10.47867], [-0.003754, 0.022461, 9.64606], [-0.003531, 5.503335, 8.9064], [1.743619, 7.054285, 8.159295], [-0.00345, 0.832991, 7.315715], [-0.003716, 6.324164, 6.467315], [1.752228, 0.02395, 5.946596], [1.753145, 5.489513, 4.854652]]}, "relaxed_by_dft_angstrom": {"symbols": ["Co", "Co", "Co", "Co", "Co", "Co", "Co", "Co", "Co", "Co", "Co", "Co", "Co", "Co", "Co", "Co", "Co", "Co", "Co", "Co", "Co", "Co", "Co", "Co", "Co", "Co", "Co", "Co", "Co", "Co", "Co", "Co", "Co", "Co", "Co", "Co", "Co", "Co", "Co", "Co", "Co", "Co", "Co", "Co", "Co", "Co", "Co", "Co", "Co", "Co", "Co", "Co", "Co", "Co", "Co", "Co", "Co", "Co", "Co", "Co", "Co", "Co", "Co", "Co", "Co", "Co", "Co", "Co", "Co", "Co", "Co", "Co", "Co", "Co", "Co", "Co", "Co", "Sb", "Co", "Co", "Co", "Co", "Co", "Co", "Co", "Co", "Co", "Co"], "cell": [[7.0276, 0.0, 0.0], [0.0, 7.857096, 0.0], [-1.7569, -0.78571, 17.805987]], "positions": [[1.830509, 3.147774, 14.089903], [3.510308, 4.702166, 14.676981], [1.749968, 6.238097, 15.48899], [1.751431, 3.935644, 16.330321], [3.509927, 5.481607, 17.045701], [5.26958, -0.793353, 17.8501], [1.753406, 1.583128, 0.854256], [3.507942, 3.135211, 1.571168], [3.510311, 0.825086, 2.391458], [1.753128, 2.39994, 3.254925], [3.510051, 3.956875, 3.770944], [1.775977, 5.500209, 12.982365], [1.826775, 3.156198, 11.86889], [3.509921, 4.711721, 11.286686], [3.509951, 2.34314, 10.423542], [1.750921, 3.945326, 9.623857], [1.756003, 1.579918, 8.859847], [3.510091, 3.136443, 8.137946], [1.752415, 4.759341, 7.314194], [1.753878, 2.403074, 6.437079], [3.509898, 3.961504, 5.938936], [3.510009, 1.550375, 4.845519], [3.510217, 7.045272, 14.076328], [5.206315, 0.736042, 14.759232], [3.510348, 2.339616, 15.547176], [3.509945, -0.006787, 16.33892], [5.265719, 1.557594, 17.06771], [-0.003713, 3.140849, 17.860056], [3.508444, 5.511544, 0.853339], [5.266816, 7.061606, 1.56317], [5.267387, 4.760382, 2.400291], [3.511184, 6.329078, 3.254157], [5.267326, 0.026527, 3.770476], [3.510147, 1.562107, 12.9811], [3.510067, 7.05629, 11.877589], [5.205747, 0.748079, 11.196305], [5.270063, 6.239764, 10.482257], [3.510324, 0.009384, 9.609473], [3.510005, 5.500293, 8.886436], [5.270392, 7.052584, 8.156486], [3.510016, 0.832273, 7.301144], [3.509862, 6.327779, 6.45118], [5.270301, 0.024031, 5.945678], [5.267982, 5.487272, 4.855463], [5.189816, 3.147776, 14.089679], [-0.003771, 4.685822, 14.631533], [5.270057, 6.238063, 15.48964], [5.268898, 3.935564, 16.330451], [-0.003539, 5.484354, 17.034559], [1.75061, -0.793443, 17.849864], [5.26661, 1.583162, 0.856144], [-0.001623, 3.13575, 1.572001], [-0.004195, 0.826008, 2.391624], [5.266853, 2.39908, 3.255244], [-0.003634, 3.956557, 3.773287], [5.244135, 5.499924, 12.982273], [5.193216, 3.156179, 11.868585], [-0.003519, 4.694265, 11.337213], [-0.003749, 2.359722, 10.425819], [5.269198, 3.945389, 9.623696], [5.264385, 1.579869, 8.859598], [-0.003582, 3.131111, 8.144103], [5.267846, 4.75935, 7.313957], [5.266985, 2.403142, 6.437698], [-0.003374, 3.961709, 5.941714], [-0.003251, 1.55335, 4.845382], [-0.00409, 7.013692, 14.090668], [1.814397, 0.735953, 14.758521], [-0.003838, 2.357829, 15.539212], [-0.003443, -0.001056, 16.330177], [1.754405, 1.558063, 17.066899], [3.51014, 3.145747, 17.867189], [-0.002088, 5.51151, 0.853088], [1.753188, 7.058533, 1.561462], [1.752846, 4.758467, 2.398018], [-0.005009, 6.328864, 3.252404], [1.752549, 0.026315, 3.767856], [-0.003613, 1.575312, 12.984094], [-0.003737, 7.023118, 11.860282], [1.814449, 0.748102, 11.196037], [1.749969, 6.240186, 10.482069], [-0.003733, 0.014398, 9.617414], [-0.003507, 5.500413, 8.9001], [1.750208, 7.052938, 8.155712], [-0.003014, 0.836072, 7.305594], [-0.002872, 6.325316, 6.462876], [1.750396, 0.024759, 5.943552], [1.75258, 5.48722, 4.853336]]}}, {"cell": "Σ5(210) tilt boundary with one Sb", "site": "in place of one Co, 0.2 Å from site 2, 11 neighbours at 2.52–2.85 Å and the next at 3.13", "energy_from_the_grain_eV": -0.681, "dft_version": "0.2.0", "k_mesh": [5, 4, 2], "energy_eV": -452933.3339651495, "stress_GPa": [[-0.0285, -0.0119, -0.0007], [-0.0119, 1.3069, -0.2253], [-0.0007, -0.2253, -1.7397]], "total_site_moment_bohr_magnetons": 168.62, "start_made_by": "relaxation in the learned potential PET-OMat", "start_angstrom": {"symbols": ["Co", "Co", "Co", "Co", "Co", "Co", "Co", "Co", "Co", "Co", "Co", "Co", "Co", "Co", "Co", "Co", "Co", "Co", "Co", "Co", "Co", "Co", "Co", "Co", "Co", "Co", "Co", "Co", "Co", "Co", "Co", "Co", "Co", "Co", "Co", "Co", "Co", "Co", "Co", "Co", "Co", "Co", "Co", "Co", "Co", "Co", "Co", "Co", "Co", "Co", "Co", "Co", "Co", "Co", "Co", "Co", "Co", "Sb", "Co", "Co", "Co", "Co", "Co", "Co", "Co", "Co", "Co", "Co", "Co", "Co", "Co", "Co", "Co", "Co", "Co", "Co", "Co", "Co", "Co", "Co", "Co", "Co", "Co", "Co", "Co", "Co", "Co", "Co"], "cell": [[7.0276, 0.0, 0.0], [0.0, 7.857096, 0.0], [-1.7569, -0.78571, 17.805987]], "positions": [[1.763252, 3.126029, 14.094036], [3.509495, 4.67485, 14.708794], [1.757547, 6.254902, 15.513], [1.750048, 3.93095, 16.325186], [3.508998, 5.487589, 17.051598], [5.268053, -0.786395, 17.846026], [1.75254, 1.579208, 0.836572], [3.50966, 3.127808, 1.549177], [3.509298, 0.822966, 2.380498], [1.753689, 2.394824, 3.231688], [3.509303, 3.957196, 3.755019], [1.882861, 5.55011, 13.066694], [1.875466, 3.070416, 11.90667], [3.508748, 4.718102, 11.274331], [3.510687, 2.309412, 10.423211], [1.800729, 3.927678, 9.614246], [1.746598, 1.570538, 8.885638], [3.510188, 3.128686, 8.146397], [1.764515, 4.755384, 7.303311], [1.74992, 2.391137, 6.457992], [3.511335, 3.938688, 5.925943], [3.510221, 1.552175, 4.847018], [3.510909, 7.073073, 14.108648], [5.287486, 0.744812, 14.624441], [3.509263, 2.305948, 15.478355], [3.509486, 0.009446, 16.321858], [5.270118, 1.554148, 17.025028], [-0.004601, 3.136171, 17.838423], [3.509073, 5.508258, 0.845356], [5.265224, 7.061226, 1.561501], [5.269752, 4.750331, 2.375507], [3.509651, 6.324838, 3.245885], [5.269054, 0.027816, 3.764802], [3.510823, 1.552627, 12.984123], [3.510312, 7.076414, 11.900338], [5.235391, 0.768075, 11.317249], [5.227512, 6.323653, 10.451292], [3.510716, 0.005497, 9.630719], [3.510837, 5.510659, 8.869409], [5.26246, 7.055412, 8.142375], [3.510806, 0.826068, 7.31196], [3.51057, 6.322844, 6.424789], [5.272575, 0.025128, 5.936314], [5.277011, 5.478452, 4.842554], [5.256594, 3.125286, 14.094094], [-0.003813, 4.685033, 14.686267], [5.261731, 6.254282, 15.514511], [5.269454, 3.93073, 16.323403], [-0.003302, 5.486363, 17.038731], [1.751152, -0.786261, 17.845947], [5.266646, 1.581019, 0.841579], [-0.004365, 3.130712, 1.553022], [-0.003472, 0.824494, 2.379639], [5.265437, 2.396292, 3.234979], [-0.003584, 3.949413, 3.769745], [5.136607, 5.548115, 13.067136], [5.145734, 3.07221, 11.906418], [-0.002784, 4.698993, 11.494565], [-0.003352, 2.247252, 10.509355], [5.220274, 3.927847, 9.613936], [5.274788, 1.571223, 8.885339], [-0.002879, 3.128547, 8.178859], [5.257309, 4.755005, 7.30348], [5.270912, 2.391039, 6.457912], [-0.002654, 3.944557, 5.950814], [-0.002696, 1.557674, 4.847275], [-0.004977, 7.009472, 14.091572], [1.731631, 0.744066, 14.620841], [-0.003639, 2.322395, 15.480734], [-0.004054, 0.005568, 16.302328], [1.749199, 1.553543, 17.023542], [3.509848, 3.133786, 17.834866], [-0.003853, 5.509218, 0.840577], [1.753721, 7.059153, 1.559529], [1.749574, 4.750278, 2.376912], [-0.004117, 6.322341, 3.230397], [1.750857, 0.026668, 3.764335], [-0.004717, 1.602131, 12.994792], [-0.001899, 7.241779, 11.915483], [1.785146, 0.768315, 11.31686], [1.793456, 6.324091, 10.44964], [-0.003453, 0.020909, 9.616239], [-0.002837, 5.521488, 8.81523], [1.759032, 7.055786, 8.141632], [-0.002771, 0.828023, 7.315588], [-0.003444, 6.3193, 6.46702], [1.749752, 0.025163, 5.93588], [1.744096, 5.478995, 4.843225]]}, "relaxed_by_dft_angstrom": {"symbols": ["Co", "Co", "Co", "Co", "Co", "Co", "Co", "Co", "Co", "Co", "Co", "Co", "Co", "Co", "Co", "Co", "Co", "Co", "Co", "Co", "Co", "Co", "Co", "Co", "Co", "Co", "Co", "Co", "Co", "Co", "Co", "Co", "Co", "Co", "Co", "Co", "Co", "Co", "Co", "Co", "Co", "Co", "Co", "Co", "Co", "Co", "Co", "Co", "Co", "Co", "Co", "Co", "Co", "Co", "Co", "Co", "Co", "Sb", "Co", "Co", "Co", "Co", "Co", "Co", "Co", "Co", "Co", "Co", "Co", "Co", "Co", "Co", "Co", "Co", "Co", "Co", "Co", "Co", "Co", "Co", "Co", "Co", "Co", "Co", "Co", "Co", "Co", "Co"], "cell": [[7.0276, 0.0, 0.0], [0.0, 7.857096, 0.0], [-1.7569, -0.78571, 17.805987]], "positions": [[1.755743, 3.145241, 14.088683], [3.510441, 4.684363, 14.720197], [1.757419, 6.265389, 15.507043], [1.749575, 3.938438, 16.327231], [3.510039, 5.491614, 17.052032], [5.267034, -0.780902, 17.84973], [1.752788, 1.58467, 0.839243], [3.509675, 3.131669, 1.54718], [3.509155, 0.826506, 2.384511], [1.755649, 2.396413, 3.238119], [3.509793, 3.953061, 3.755637], [1.89539, 5.576647, 13.077506], [1.918716, 3.063746, 11.898289], [3.509839, 4.716991, 11.25923], [3.509965, 2.285241, 10.385112], [1.779348, 3.919381, 9.608444], [1.748306, 1.556888, 8.879831], [3.510488, 3.130248, 8.139436], [1.762194, 4.755129, 7.293527], [1.75325, 2.387828, 6.453145], [3.510501, 3.947745, 5.923934], [3.509632, 1.543352, 4.842152], [3.510532, 7.094396, 14.115558], [5.291773, 0.760239, 14.623295], [3.509701, 2.319928, 15.466467], [3.510159, 0.020991, 16.32924], [5.268222, 1.559232, 17.026593], [-0.004056, 3.14225, 17.842174], [3.508857, 5.51404, 0.846712], [5.266044, 7.063674, 1.560877], [5.268344, 4.753245, 2.381414], [3.510341, 6.326475, 3.248584], [5.269017, 0.027119, 3.763914], [3.510529, 1.533033, 13.003055], [3.509967, 7.066658, 11.894302], [5.222662, 0.760645, 11.3018], [5.24288, 6.293385, 10.448938], [3.510356, -0.01754, 9.621927], [3.509944, 5.495297, 8.864036], [5.260044, 7.049273, 8.138946], [3.51016, 0.820735, 7.308673], [3.510499, 6.324864, 6.42717], [5.27885, 0.018603, 5.934348], [5.280095, 5.477348, 4.842185], [5.26421, 3.144932, 14.088111], [-0.003741, 4.691396, 14.702014], [5.262892, 6.265421, 15.507283], [5.270376, 3.937936, 16.326261], [-0.003932, 5.49344, 17.043334], [1.753116, -0.780992, 17.84906], [5.267247, 1.586456, 0.845213], [-0.003798, 3.133089, 1.55069], [-0.002973, 0.828368, 2.386133], [5.26405, 2.39675, 3.239301], [-0.003817, 3.947721, 3.764669], [5.125042, 5.576472, 13.077427], [5.101654, 3.06424, 11.897495], [-0.003242, 4.652584, 11.568684], [-0.003612, 2.245887, 10.511372], [5.241105, 3.919638, 9.608669], [5.272071, 1.556956, 8.879199], [-0.003523, 3.123005, 8.163141], [5.258537, 4.755059, 7.294055], [5.26788, 2.387631, 6.452459], [-0.003418, 3.946809, 5.94574], [-0.002671, 1.562856, 4.84488], [-0.004031, 7.030776, 14.0944], [1.728185, 0.759981, 14.622073], [-0.003784, 2.332936, 15.482429], [-0.003774, 0.010541, 16.313083], [1.751806, 1.558498, 17.025147], [3.510019, 3.138038, 17.834726], [-0.002878, 5.514141, 0.84395], [1.754015, 7.062308, 1.55877], [1.751461, 4.754026, 2.38373], [-0.004124, 6.325707, 3.236153], [1.75118, 0.025294, 3.763283], [-0.004402, 1.611108, 12.981738], [-0.003684, 7.22509, 11.911609], [1.797757, 0.760885, 11.302252], [1.77746, 6.294182, 10.448673], [-0.003574, 0.013867, 9.6179], [-0.003271, 5.504186, 8.845315], [1.760629, 7.049322, 8.138869], [-0.003292, 0.823883, 7.31567], [-0.003325, 6.315917, 6.477193], [1.741616, 0.018359, 5.933918], [1.740562, 5.477193, 4.841706]]}}, {"cell": "Σ5(210) tilt boundary with one Sb", "site": "in place of one Co, 0.1 Å from site 1, with like sites only 2.18 Å apart, 10 neighbours at 2.34–2.74 Å and the next at 3.41", "energy_from_the_grain_eV": -0.545, "dft_version": "0.2.0", "k_mesh": [5, 4, 2], "energy_eV": -452933.16982656514, "stress_GPa": [[-0.3017, -0.0085, 0.0036], [-0.0085, 1.2322, -0.0714], [0.0036, -0.0714, -2.2778]], "total_site_moment_bohr_magnetons": 168.38, "start_made_by": "relaxation in the learned potential PET-OMat", "start_angstrom": {"symbols": ["Co", "Co", "Co", "Co", "Co", "Co", "Co", "Co", "Co", "Co", "Co", "Co", "Co", "Co", "Co", "Co", "Co", "Co", "Co", "Co", "Co", "Co", "Sb", "Co", "Co", "Co", "Co", "Co", "Co", "Co", "Co", "Co", "Co", "Co", "Co", "Co", "Co", "Co", "Co", "Co", "Co", "Co", "Co", "Co", "Co", "Co", "Co", "Co", "Co", "Co", "Co", "Co", "Co", "Co", "Co", "Co", "Co", "Co", "Co", "Co", "Co", "Co", "Co", "Co", "Co", "Co", "Co", "Co", "Co", "Co", "Co", "Co", "Co", "Co", "Co", "Co", "Co", "Co", "Co", "Co", "Co", "Co", "Co", "Co", "Co", "Co", "Co", "Co"], "cell": [[7.0276, 0.0, 0.0], [0.0, 7.857096, 0.0], [-1.7569, -0.78571, 17.805987]], "positions": [[1.730455, 3.153346, 14.062118], [3.511203, 4.598903, 14.655993], [1.672934, 6.246607, 15.55669], [1.762621, 3.941914, 16.317176], [3.510074, 5.499025, 17.030583], [5.271549, -0.776231, 17.866283], [1.752746, 1.596378, 0.869151], [3.511812, 3.147316, 1.581324], [3.510385, 0.840978, 2.398142], [1.752497, 2.41165, 3.259824], [3.506751, 3.974481, 3.776613], [1.682749, 5.458489, 12.912114], [1.744362, 3.098507, 11.864063], [3.509211, 4.641627, 11.340048], [3.509615, 2.296551, 10.469868], [1.756148, 3.917681, 9.634446], [1.751854, 1.558436, 8.882569], [3.510684, 3.112726, 8.160651], [1.761405, 4.743881, 7.32128], [1.748755, 2.386357, 6.456987], [3.509537, 3.937098, 5.948069], [3.506838, 1.557099, 4.851728], [3.510871, 7.111692, 14.019724], [5.379084, 0.856644, 14.72619], [3.510039, 2.325933, 15.478111], [3.509899, 0.049705, 16.409795], [5.268804, 1.580195, 17.070278], [-0.003892, 3.157628, 17.866392], [3.519795, 5.516424, 0.850805], [5.267771, 7.071772, 1.562189], [5.26883, 4.764279, 2.390013], [3.511331, 6.337258, 3.243235], [5.265849, 0.03705, 3.768614], [3.510526, 1.672512, 12.941957], [3.509266, 6.998389, 11.687053], [5.272118, 0.746095, 11.291301], [5.309679, 6.21921, 10.446878], [3.510372, 0.019215, 9.576699], [3.51053, 5.48625, 8.911054], [5.269752, 7.04135, 8.143269], [3.51141, 0.828887, 7.288357], [3.5111, 6.310337, 6.46994], [5.268725, 0.013375, 5.93879], [5.26237, 5.481653, 4.855821], [5.290661, 3.15181, 14.061992], [-0.004434, 4.696418, 14.655262], [5.346977, 6.246792, 15.558251], [5.257819, 3.941761, 16.317087], [-0.003434, 5.487941, 17.055422], [1.748639, -0.777333, 17.866637], [5.267249, 1.598548, 0.872035], [-0.005681, 3.147733, 1.582705], [-0.00376, 0.840403, 2.400367], [5.267454, 2.415808, 3.279906], [-0.000266, 3.9726, 3.78249], [5.337868, 5.45735, 12.911965], [5.275421, 3.098431, 11.863889], [-0.004231, 4.662743, 11.293369], [-0.003853, 2.298222, 10.470465], [5.264069, 3.9176, 9.634784], [5.26835, 1.558778, 8.882092], [-0.003982, 3.110497, 8.159169], [5.259463, 4.742534, 7.320733], [5.271296, 2.387073, 6.450019], [-0.001688, 3.948418, 5.9547], [0.000528, 1.553633, 4.857623], [-0.003186, 7.071412, 14.066449], [1.641086, 0.857456, 14.724424], [-0.003294, 2.375933, 15.528998], [-0.003292, 0.025986, 16.347303], [1.751771, 1.579998, 17.069667], [3.510078, 3.14993, 17.844578], [-0.013673, 5.517006, 0.850243], [1.752063, 7.066007, 1.57269], [1.751351, 4.768247, 2.391262], [-0.005253, 6.336405, 3.252287], [1.75455, 0.037548, 3.771554], [-0.00417, 1.587269, 12.968334], [-0.004483, 7.059268, 11.872015], [1.746761, 0.745692, 11.29304], [1.709578, 6.218756, 10.447337], [-0.003836, -0.003796, 9.621463], [-0.004283, 5.477373, 8.86513], [1.75086, 7.041198, 8.144707], [-0.004272, 0.815369, 7.313049], [-0.004934, 6.312468, 6.451628], [1.752843, 0.012361, 5.941969], [1.758724, 5.487147, 4.856921]]}, "relaxed_by_dft_angstrom": {"symbols": ["Co", "Co", "Co", "Co", "Co", "Co", "Co", "Co", "Co", "Co", "Co", "Co", "Co", "Co", "Co", "Co", "Co", "Co", "Co", "Co", "Co", "Co", "Sb", "Co", "Co", "Co", "Co", "Co", "Co", "Co", "Co", "Co", "Co", "Co", "Co", "Co", "Co", "Co", "Co", "Co", "Co", "Co", "Co", "Co", "Co", "Co", "Co", "Co", "Co", "Co", "Co", "Co", "Co", "Co", "Co", "Co", "Co", "Co", "Co", "Co", "Co", "Co", "Co", "Co", "Co", "Co", "Co", "Co", "Co", "Co", "Co", "Co", "Co", "Co", "Co", "Co", "Co", "Co", "Co", "Co", "Co", "Co", "Co", "Co", "Co", "Co", "Co", "Co"], "cell": [[7.0276, 0.0, 0.0], [0.0, 7.857096, 0.0], [-1.7569, -0.78571, 17.805987]], "positions": [[1.719355, 3.134415, 14.069256], [3.510501, 4.602836, 14.64662], [1.691989, 6.253508, 15.551432], [1.764693, 3.940343, 16.320169], [3.510361, 5.493912, 17.038834], [5.270169, -0.775294, 17.875435], [1.752886, 1.599436, 0.877768], [3.509867, 3.147881, 1.585103], [3.511328, 0.843728, 2.406839], [1.753097, 2.417792, 3.2787], [3.511821, 3.972319, 3.778003], [1.647046, 5.438763, 12.903294], [1.733174, 3.105003, 11.866149], [3.509548, 4.631703, 11.354169], [3.510015, 2.301182, 10.467874], [1.758504, 3.918471, 9.628398], [1.751293, 1.56023, 8.873773], [3.509752, 3.1132, 8.152982], [1.761457, 4.747548, 7.312103], [1.747208, 2.390846, 6.446776], [3.510861, 3.942353, 5.947288], [3.511092, 1.557746, 4.855036], [3.510356, 7.116209, 14.000823], [5.379848, 0.848032, 14.74911], [3.510202, 2.327006, 15.487674], [3.510304, 0.048517, 16.402519], [5.271183, 1.577442, 17.079783], [-0.003804, 3.157997, 17.86702], [3.515552, 5.518859, 0.852105], [5.268021, 7.071661, 1.561902], [5.268114, 4.767082, 2.397092], [3.509894, 6.338129, 3.255495], [5.265725, 0.032202, 3.768677], [3.509585, 1.699488, 12.945325], [3.509566, 6.974506, 11.66221], [5.269256, 0.750603, 11.279583], [5.311754, 6.221808, 10.440928], [3.510157, 0.02789, 9.57525], [3.510011, 5.490441, 8.906811], [5.270798, 7.045878, 8.13992], [3.509456, 0.833766, 7.279974], [3.510586, 6.315541, 6.464082], [5.265295, 0.018801, 5.93905], [5.262191, 5.484837, 4.858652], [5.301027, 3.134244, 14.06944], [-0.003553, 4.698076, 14.682166], [5.328811, 6.253885, 15.551012], [5.255825, 3.940548, 16.320196], [-0.003728, 5.481898, 17.055646], [1.750392, -0.775924, 17.875859], [5.267597, 1.599139, 0.87267], [-0.003187, 3.14804, 1.586246], [-0.004693, 0.842992, 2.40863], [5.267375, 2.411497, 3.277279], [-0.005315, 3.971665, 3.782527], [5.372165, 5.438701, 12.903392], [5.286369, 3.105171, 11.866478], [-0.00382, 4.658087, 11.263437], [-0.004153, 2.294215, 10.463532], [5.261172, 3.918142, 9.628568], [5.268582, 1.560199, 8.873302], [-0.00349, 3.114163, 8.157289], [5.259092, 4.74759, 7.312978], [5.273408, 2.390302, 6.449907], [-0.004168, 3.950902, 5.952594], [-0.004218, 1.5518, 4.856921], [-0.003444, 7.069982, 14.069257], [1.640638, 0.848252, 14.748847], [-0.003584, 2.368556, 15.533516], [-0.003326, 0.009469, 16.377103], [1.749296, 1.576859, 17.079992], [3.51051, 3.149359, 17.854352], [-0.008923, 5.519244, 0.851605], [1.752449, 7.068855, 1.571111], [1.752147, 4.771684, 2.403411], [-0.003494, 6.337661, 3.261684], [1.754718, 0.03749, 3.768985], [-0.003554, 1.574107, 12.967784], [-0.003927, 7.062614, 11.863052], [1.75018, 0.750808, 11.27935], [1.707842, 6.221793, 10.440549], [-0.004029, -0.002242, 9.610129], [-0.003574, 5.477098, 8.849103], [1.749346, 7.045821, 8.140127], [-0.003042, 0.817696, 7.30474], [-0.003521, 6.318251, 6.446173], [1.75508, 0.017077, 5.938745], [1.758524, 5.485084, 4.858522]]}}, {"cell": "clean Σ5(310) tilt boundary", "dft_version": "0.2.0", "k_mesh": [5, 4, 2], "energy_eV": -492618.604804432, "stress_GPa": [[0.0488, 0.0481, -0.0132], [0.0481, 1.1617, 0.0395], [-0.0132, 0.0395, 0.5342]], "total_site_moment_bohr_magnetons": 187.54, "start_made_by": "relaxation in the learned potential PET-OMat", "start_angstrom": {"symbols": ["Co", "Co", "Co", "Co", "Co", "Co", "Co", "Co", "Co", "Co", "Co", "Co", "Co", "Co", "Co", "Co", "Co", "Co", "Co", "Co", "Co", "Co", "Co", "Co", "Co", "Co", "Co", "Co", "Co", "Co", "Co", "Co", "Co", "Co", "Co", "Co", "Co", "Co", "Co", "Co", "Co", "Co", "Co", "Co", "Co", "Co", "Co", "Co", "Co", "Co", "Co", "Co", "Co", "Co", "Co", "Co", "Co", "Co", "Co", "Co", "Co", "Co", "Co", "Co", "Co", "Co", "Co", "Co", "Co", "Co", "Co", "Co", "Co", "Co", "Co", "Co", "Co", "Co", "Co", "Co", "Co", "Co", "Co", "Co", "Co", "Co", "Co", "Co", "Co", "Co", "Co", "Co", "Co", "Co", "Co", "Co"], "cell": [[3.5138, 5.555806, 0.0], [-7.0276, 5.555806, 0.0], [0.0, 1.111161, 18.178242]], "positions": [[-2.636704, 10.810594, 14.196378], [-0.879789, 6.961, 14.578898], [-2.636742, 8.63243, 15.111154], [-4.393464, 4.709042, 15.663759], [-6.150515, 6.427801, 16.287619], [-0.879741, 8.071929, 16.793511], [-2.636578, 9.732866, 17.362056], [-4.393451, 5.840292, 17.896879], [-2.637217, 6.413641, 0.308053], [-0.88029, 8.076872, 0.842876], [-2.637127, 9.737809, 1.411421], [-0.880153, 5.826131, 1.917313], [-2.637203, 7.544891, 2.541173], [-0.880126, 9.177308, 3.093778], [-6.150879, 5.292933, 3.626034], [-0.880163, 6.999144, 4.008554], [-2.636998, 7.456499, 13.091003], [-0.879883, 9.191153, 13.092301], [-2.636728, 10.813626, 11.986656], [-0.880039, 6.962441, 11.600728], [-2.63668, 8.631593, 11.071899], [-4.393859, 4.705992, 10.527777], [-2.637061, 6.431985, 9.886999], [-0.880114, 8.075699, 9.394376], [-2.636754, 9.734039, 8.810556], [-4.393606, 5.821948, 8.317933], [-2.636809, 7.547941, 7.677155], [-0.880188, 9.178145, 7.133033], [-6.150629, 5.291491, 6.604204], [-0.88014, 6.996112, 6.218275], [-2.636985, 8.618585, 5.112631], [-4.39367, 4.797433, 5.113929], [0.877096, 5.254789, 14.196378], [-4.393589, 6.961, 14.578898], [0.877058, 3.076624, 15.111154], [-4.393464, 10.264847, 15.663759], [0.877085, 6.427801, 16.287619], [-4.393541, 8.071929, 16.793511], [0.877222, 4.177061, 17.362056], [2.634149, 5.840292, 17.896879], [-6.151017, 6.413641, 0.308053], [-4.39409, 8.076872, 0.842876], [0.876673, 4.182003, 1.411421], [-4.393953, 5.826131, 1.917313], [0.876597, 1.989085, 2.541173], [-4.393926, 9.177308, 3.093778], [0.876721, 5.292933, 3.626034], [-4.393963, 6.999144, 4.008554], [-6.150798, 7.456499, 13.091003], [-4.393683, 9.191153, 13.092301], [0.877072, 5.257821, 11.986656], [-4.393839, 6.962441, 11.600728], [0.87712, 3.075787, 11.071899], [-4.393859, 10.261798, 10.527777], [-6.150861, 6.431985, 9.886999], [-4.393914, 8.075699, 9.394376], [0.877046, 4.178233, 8.810556], [2.633994, 5.821948, 8.317933], [0.876991, 1.992135, 7.677155], [-4.393988, 9.178145, 7.133033], [0.876971, 5.291491, 6.604204], [-4.39394, 6.996112, 6.218275], [0.876815, 3.062779, 5.112631], [2.63393, 4.797433, 5.113929], [-2.636704, 5.254789, 14.196378], [2.634011, 6.961, 14.578898], [-2.636742, 3.076624, 15.111154], [-0.879664, 4.709042, 15.663759], [-2.636715, 6.427801, 16.287619], [-0.879741, 2.516124, 16.793511], [-2.636578, 4.177061, 17.362056], [-0.879651, 5.840292, 17.896879], [0.876583, 6.413641, 0.308053], [-0.88029, 2.521066, 0.842876], [-2.637127, 4.182003, 1.411421], [2.633647, 5.826131, 1.917313], [0.876597, 7.544891, 2.541173], [-0.880126, 3.621503, 3.093778], [-2.637079, 5.292933, 3.626034], [-0.880163, 1.443338, 4.008554], [0.876802, 7.456499, 13.091003], [-0.879883, 3.635347, 13.092301], [-2.636728, 5.257821, 11.986656], [2.633761, 6.962441, 11.600728], [-2.63668, 3.075787, 11.071899], [-0.880059, 4.705992, 10.527777], [0.876739, 6.431985, 9.886999], [-0.880114, 2.519893, 9.394376], [-2.636754, 4.178233, 8.810556], [-0.879806, 5.821948, 8.317933], [0.876991, 7.547941, 7.677155], [-0.880188, 3.62234, 7.133033], [-2.636829, 5.291491, 6.604204], [-0.88014, 1.440306, 6.218275], [-2.636985, 3.062779, 5.112631], [-0.87987, 4.797433, 5.113929]]}, "relaxed_by_dft_angstrom": {"symbols": ["Co", "Co", "Co", "Co", "Co", "Co", "Co", "Co", "Co", "Co", "Co", "Co", "Co", "Co", "Co", "Co", "Co", "Co", "Co", "Co", "Co", "Co", "Co", "Co", "Co", "Co", "Co", "Co", "Co", "Co", "Co", "Co", "Co", "Co", "Co", "Co", "Co", "Co", "Co", "Co", "Co", "Co", "Co", "Co", "Co", "Co", "Co", "Co", "Co", "Co", "Co", "Co", "Co", "Co", "Co", "Co", "Co", "Co", "Co", "Co", "Co", "Co", "Co", "Co", "Co", "Co", "Co", "Co", "Co", "Co", "Co", "Co", "Co", "Co", "Co", "Co", "Co", "Co", "Co", "Co", "Co", "Co", "Co", "Co", "Co", "Co", "Co", "Co", "Co", "Co", "Co", "Co", "Co", "Co", "Co", "Co"], "cell": [[3.5138, 5.555806, 0.0], [-7.0276, 5.555806, 0.0], [0.0, 1.111161, 18.178242]], "positions": [[-2.636446, 10.809522, 14.195969], [-0.879503, 6.940236, 14.581838], [-2.636291, 8.62345, 15.123669], [-4.393398, 4.700156, 15.673595], [-6.150312, 6.422511, 16.290955], [-0.879608, 8.066246, 16.784538], [-2.636683, 9.733011, 17.356532], [-4.393758, 5.841734, 17.901857], [-2.63691, 6.412199, 0.303075], [-0.880185, 8.076727, 0.8484], [-2.63726, 9.743492, 1.420394], [-0.880355, 5.831422, 1.913977], [-2.63727, 7.553777, 2.531337], [-0.880577, 9.186288, 3.081263], [-6.151165, 5.313697, 3.623094], [-0.880422, 7.000217, 4.008963], [-2.636435, 7.434305, 13.09108], [-0.879287, 9.23445, 13.08801], [-2.636367, 10.818494, 11.985196], [-0.879501, 6.948737, 11.59576], [-2.636293, 8.628003, 11.05985], [-4.393476, 4.69969, 10.51775], [-2.636699, 6.430099, 9.886192], [-0.87992, 8.073597, 9.393431], [-2.636948, 9.736141, 8.811501], [-4.393969, 5.823833, 8.31874], [-2.637192, 7.554242, 7.687182], [-0.880575, 9.181736, 7.145081], [-6.151167, 5.305195, 6.609172], [-0.8805, 6.991244, 6.219736], [-2.637581, 8.575288, 5.116922], [-4.394232, 4.819628, 5.113852], [0.877354, 5.253716, 14.195969], [-4.393303, 6.940236, 14.581838], [0.877509, 3.067644, 15.123669], [-4.393398, 10.255962, 15.673595], [0.877288, 6.422511, 16.290955], [-4.393408, 8.066246, 16.784538], [0.877117, 4.177205, 17.356532], [2.633842, 5.841734, 17.901857], [-6.15071, 6.412199, 0.303075], [-4.393985, 8.076727, 0.8484], [0.87654, 4.187686, 1.420394], [-4.394155, 5.831422, 1.913977], [0.87653, 1.997971, 2.531337], [-4.394377, 9.186288, 3.081263], [0.876435, 5.313697, 3.623094], [-4.394222, 7.000217, 4.008963], [-6.150235, 7.434305, 13.09108], [-4.393087, 9.23445, 13.08801], [0.877433, 5.262688, 11.985196], [-4.393301, 6.948737, 11.59576], [0.877507, 3.072197, 11.05985], [-4.393476, 10.255496, 10.51775], [-6.150499, 6.430099, 9.886192], [-4.39372, 8.073597, 9.393431], [0.876852, 4.180335, 8.811501], [2.633631, 5.823833, 8.31874], [0.876608, 1.998436, 7.687182], [-4.394375, 9.181736, 7.145081], [0.876433, 5.305195, 6.609172], [-4.3943, 6.991244, 6.219736], [0.876219, 3.019482, 5.116922], [2.633368, 4.819628, 5.113852], [-2.636446, 5.253716, 14.195969], [2.634297, 6.940236, 14.581838], [-2.636291, 3.067644, 15.123669], [-0.879598, 4.700156, 15.673595], [-2.636512, 6.422511, 16.290955], [-0.879608, 2.51044, 16.784538], [-2.636683, 4.177205, 17.356532], [-0.879958, 5.841734, 17.901857], [0.87689, 6.412199, 0.303075], [-0.880185, 2.520921, 0.8484], [-2.63726, 4.187686, 1.420394], [2.633445, 5.831422, 1.913977], [0.87653, 7.553777, 2.531337], [-0.880577, 3.630482, 3.081263], [-2.637365, 5.313697, 3.623094], [-0.880422, 1.444411, 4.008963], [0.877365, 7.434305, 13.09108], [-0.879287, 3.678644, 13.08801], [-2.636367, 5.262688, 11.985196], [2.634299, 6.948737, 11.59576], [-2.636293, 3.072197, 11.05985], [-0.879676, 4.69969, 10.51775], [0.877101, 6.430099, 9.886192], [-0.87992, 2.517791, 9.393431], [-2.636948, 4.180335, 8.811501], [-0.880169, 5.823833, 8.31874], [0.876608, 7.554242, 7.687182], [-0.880575, 3.62593, 7.145081], [-2.637367, 5.305195, 6.609172], [-0.8805, 1.435438, 6.219736], [-2.637581, 3.019482, 5.116922], [-0.880432, 4.819628, 5.113852]]}}, {"cell": "Σ5(310) tilt boundary with one Sb", "site": "in place of one Co, 0.1 Å from site 2, 14 neighbours at 2.62–2.84 Å and the next at 3.53", "energy_from_the_grain_eV": -0.922, "dft_version": "0.2.0", "k_mesh": [5, 4, 2], "energy_eV": -493985.76319587644, "stress_GPa": [[-1.5163, 0.0564, -0.0207], [0.0564, -0.5125, -0.0315], [-0.0207, -0.0315, -1.0559]], "total_site_moment_bohr_magnetons": 184.76, "start_made_by": "relaxation in the learned potential PET-OMat", "start_angstrom": {"symbols": ["Co", "Co", "Co", "Co", "Co", "Co", "Co", "Co", "Co", "Co", "Co", "Co", "Co", "Co", "Co", "Co", "Co", "Co", "Co", "Co", "Co", "Co", "Co", "Co", "Co", "Co", "Co", "Co", "Co", "Co", "Co", "Co", "Co", "Co", "Co", "Co", "Co", "Co", "Co", "Co", "Co", "Co", "Co", "Co", "Co", "Co", "Co", "Co", "Co", "Co", "Co", "Co", "Co", "Co", "Co", "Co", "Co", "Co", "Co", "Co", "Co", "Co", "Co", "Co", "Co", "Co", "Co", "Co", "Co", "Co", "Co", "Co", "Co", "Co", "Co", "Co", "Co", "Co", "Co", "Co", "Co", "Sb", "Co", "Co", "Co", "Co", "Co", "Co", "Co", "Co", "Co", "Co", "Co", "Co", "Co", "Co"], "cell": [[3.5138, 5.555806, 0.0], [-7.0276, 5.555806, 0.0], [0.0, 1.111161, 18.178242]], "positions": [[-2.620498, 10.794171, 14.206105], [-0.887011, 6.935354, 14.606284], [-2.635412, 8.614879, 15.145731], [-4.411665, 4.701568, 15.726255], [-6.138555, 6.415464, 16.32366], [-0.881918, 8.060532, 16.808409], [-2.636767, 9.726033, 17.391862], [-4.395068, 5.843108, 17.935993], [-2.636629, 6.410525, 0.333623], [-0.881176, 8.07665, 0.871043], [-2.636797, 9.748668, 1.440291], [-0.878848, 5.837157, 1.932227], [-2.637175, 7.562801, 2.545642], [-0.879777, 9.193902, 3.091726], [-6.151567, 5.324246, 3.632854], [-0.878978, 7.009802, 4.010968], [-2.638625, 7.4415, 13.095694], [-0.885945, 9.209538, 13.092747], [-2.620314, 10.803393, 11.986291], [-0.886638, 6.9459, 11.579959], [-2.634913, 8.620347, 11.047442], [-4.411752, 4.702613, 10.476233], [-2.644122, 6.43459, 9.86079], [-0.882763, 8.070297, 9.378943], [-2.635713, 9.733187, 8.78612], [-4.394143, 5.827118, 8.293307], [-2.635605, 7.557576, 7.663664], [-0.879825, 9.184639, 7.130768], [-6.151776, 5.314087, 6.596651], [-0.874313, 6.998249, 6.212194], [-2.636835, 8.583122, 5.115222], [-4.395006, 4.829272, 5.112427], [0.938798, 5.279849, 14.227051], [-4.395109, 6.943319, 14.606522], [0.9329, 3.063621, 15.186464], [-4.36681, 10.26106, 15.718225], [0.876611, 6.417977, 16.331117], [-4.393661, 8.063519, 16.813471], [0.884571, 4.180515, 17.388685], [2.639693, 5.84859, 17.928575], [-6.150651, 6.41642, 0.32442], [-4.392402, 8.080305, 0.87116], [0.878357, 4.194362, 1.438102], [-4.394554, 5.837361, 1.932044], [0.876663, 2.00743, 2.543833], [-4.393828, 9.194497, 3.091903], [0.877123, 5.324076, 3.632023], [-4.394228, 7.010351, 4.011617], [-6.148435, 7.389844, 13.094653], [-4.384059, 9.220379, 13.092099], [0.939162, 5.289495, 11.964559], [-4.394768, 6.953784, 11.578891], [0.931594, 3.07026, 11.006303], [-4.366123, 10.261272, 10.4839], [-6.13791, 6.425372, 9.864022], [-4.392574, 8.073641, 9.373385], [0.884509, 4.187733, 8.789908], [2.640659, 5.833138, 8.302418], [0.876631, 2.006852, 7.67683], [-4.39228, 9.18826, 7.132015], [0.878103, 5.314913, 6.598979], [-4.39667, 7.001337, 6.213107], [0.877401, 3.027637, 5.114862], [2.632985, 4.830682, 5.112501], [-2.709985, 5.285602, 14.22441], [2.647459, 6.886689, 14.655808], [-2.690246, 3.055271, 15.186332], [-0.884829, 4.744243, 15.756569], [-2.644789, 6.424501, 16.326077], [-0.875284, 2.518168, 16.800648], [-2.64264, 4.178716, 17.390759], [-0.882717, 5.840856, 17.928691], [0.879095, 6.415821, 0.324873], [-0.879213, 2.523484, 0.865971], [-2.636728, 4.191513, 1.441498], [2.634679, 5.837611, 1.930482], [0.878172, 7.561889, 2.54433], [-0.87885, 3.638485, 3.089368], [-2.636713, 5.323903, 3.633978], [-0.879035, 1.455191, 4.012624], [0.877171, 7.403045, 13.095103], [-0.881703, 3.79607, 13.094841], [-2.707928, 5.295046, 11.966357], [2.647017, 6.897404, 11.528639], [-2.68839, 3.061549, 11.006389], [-0.884206, 4.743949, 10.448914], [0.875775, 6.42797, 9.856359], [-0.875197, 2.52828, 9.386474], [-2.641838, 4.185901, 8.787425], [-0.883494, 5.825632, 8.300182], [0.879114, 7.562059, 7.676291], [-0.878808, 3.632263, 7.136475], [-2.636896, 5.313438, 6.592681], [-0.878941, 1.445368, 6.215555], [-2.636582, 3.027619, 5.113604], [-0.878075, 4.827132, 5.113047]]}, "relaxed_by_dft_angstrom": {"symbols": ["Co", "Co", "Co", "Co", "Co", "Co", "Co", "Co", "Co", "Co", "Co", "Co", "Co", "Co", "Co", "Co", "Co", "Co", "Co", "Co", "Co", "Co", "Co", "Co", "Co", "Co", "Co", "Co", "Co", "Co", "Co", "Co", "Co", "Co", "Co", "Co", "Co", "Co", "Co", "Co", "Co", "Co", "Co", "Co", "Co", "Co", "Co", "Co", "Co", "Co", "Co", "Co", "Co", "Co", "Co", "Co", "Co", "Co", "Co", "Co", "Co", "Co", "Co", "Co", "Co", "Co", "Co", "Co", "Co", "Co", "Co", "Co", "Co", "Co", "Co", "Co", "Co", "Co", "Co", "Co", "Co", "Sb", "Co", "Co", "Co", "Co", "Co", "Co", "Co", "Co", "Co", "Co", "Co", "Co", "Co", "Co"], "cell": [[3.5138, 5.555806, 0.0], [-7.0276, 5.555806, 0.0], [0.0, 1.111161, 18.178242]], "positions": [[-2.606032, 10.792942, 14.213947], [-0.89933, 6.943842, 14.610901], [-2.634135, 8.618099, 15.151169], [-4.408937, 4.694126, 15.728652], [-6.14069, 6.418803, 16.322548], [-0.884911, 8.058211, 16.81533], [-2.635793, 9.728278, 17.397935], [-4.394674, 5.844406, 17.935135], [-2.636676, 6.411393, 0.333208], [-0.879561, 8.077369, 0.873004], [-2.637429, 9.749096, 1.442181], [-0.878084, 5.836014, 1.929708], [-2.635951, 7.561241, 2.548214], [-0.881697, 9.193538, 3.094614], [-6.152453, 5.324406, 3.633494], [-0.878241, 7.008823, 4.01246], [-2.659902, 7.451876, 13.095964], [-0.909528, 9.207691, 13.092148], [-2.60534, 10.799846, 11.977917], [-0.90029, 6.950064, 11.57787], [-2.634204, 8.62053, 11.040842], [-4.41043, 4.691655, 10.469916], [-2.641625, 6.427101, 9.858112], [-0.884973, 8.066422, 9.371944], [-2.635007, 9.733048, 8.778397], [-4.394143, 5.829016, 8.29309], [-2.634613, 7.555957, 7.662762], [-0.877264, 9.187763, 7.12748], [-6.153035, 5.312378, 6.598165], [-0.871784, 7.002923, 6.215357], [-2.636894, 8.584084, 5.1128], [-4.395327, 4.835219, 5.111873], [0.94726, 5.274591, 14.226331], [-4.385551, 6.961646, 14.633227], [0.924855, 3.069288, 15.177235], [-4.364565, 10.264117, 15.709581], [0.878243, 6.417549, 16.315604], [-4.390211, 8.071711, 16.826546], [0.883983, 4.182625, 17.383478], [2.638709, 5.84807, 17.925183], [-6.15082, 6.417571, 0.324244], [-4.393869, 8.081581, 0.875439], [0.878345, 4.192165, 1.43831], [-4.394976, 5.8376, 1.932622], [0.875841, 2.007484, 2.547493], [-4.392787, 9.193667, 3.095135], [0.877983, 5.320154, 3.628705], [-4.393805, 7.011358, 4.012109], [-6.087838, 7.365201, 13.094987], [-4.362111, 9.254357, 13.092787], [0.947187, 5.280836, 11.963894], [-4.384915, 6.968454, 11.554386], [0.925102, 3.071871, 11.012832], [-4.362702, 10.262473, 10.490468], [-6.14043, 6.425503, 9.865483], [-4.390594, 8.079488, 9.361115], [0.881788, 4.187605, 8.794856], [2.638036, 5.831128, 8.306061], [0.873883, 2.00569, 7.678047], [-4.396277, 9.189179, 7.128277], [0.878304, 5.311581, 6.602055], [-4.399149, 7.004912, 6.215049], [0.875282, 3.027674, 5.113661], [2.631842, 4.833222, 5.11233], [-2.72945, 5.28459, 14.221527], [2.651923, 6.912952, 14.620398], [-2.683494, 3.055866, 15.17766], [-0.887884, 4.736297, 15.734551], [-2.642843, 6.419029, 16.327708], [-0.875561, 2.514249, 16.807515], [-2.641579, 4.17679, 17.390078], [-0.880704, 5.83934, 17.925561], [0.87859, 6.412377, 0.321323], [-0.878215, 2.524138, 0.865423], [-2.636505, 4.190413, 1.441431], [2.633921, 5.837472, 1.929167], [0.878023, 7.561239, 2.545272], [-0.879297, 3.637964, 3.09302], [-2.635815, 5.321107, 3.63097], [-0.881576, 1.45452, 4.013043], [0.839566, 7.396496, 13.095009], [-0.88127, 3.753307, 13.093166], [-2.730122, 5.291324, 11.967549], [2.652013, 6.917793, 11.569303], [-2.684759, 3.058761, 11.011504], [-0.889373, 4.734905, 10.464918], [0.876476, 6.423699, 9.872003], [-0.876463, 2.520456, 9.381684], [-2.640973, 4.184106, 8.785683], [-0.88071, 5.823293, 8.30152], [0.878816, 7.558364, 7.681506], [-0.879631, 3.632952, 7.137059], [-2.634853, 5.314083, 6.592664], [-0.882355, 1.446945, 6.217154], [-2.636049, 3.030024, 5.112079], [-0.875976, 4.831451, 5.113406]]}}, {"cell": "Σ5(310) tilt boundary with one Sb", "site": "interstitial, 14 neighbours at 2.61–2.92 Å and the next at 3.41", "energy_from_the_grain_eV": -0.683, "dft_version": "0.2.0", "k_mesh": [5, 4, 2], "energy_eV": -499116.9281473257, "stress_GPa": [[-3.6624, 0.0603, -0.0188], [0.0603, -2.8671, -0.0649], [-0.0188, -0.0649, -3.1777]], "total_site_moment_bohr_magnetons": 186.17, "start_made_by": "relaxation in the learned potential PET-OMat", "start_angstrom": {"symbols": ["Co", "Co", "Co", "Co", "Co", "Co", "Co", "Co", "Co", "Co", "Co", "Co", "Co", "Co", "Co", "Co", "Co", "Co", "Co", "Co", "Co", "Co", "Co", "Co", "Co", "Co", "Co", "Co", "Co", "Co", "Co", "Co", "Co", "Co", "Co", "Co", "Co", "Co", "Co", "Co", "Co", "Co", "Co", "Co", "Co", "Co", "Co", "Co", "Co", "Co", "Co", "Co", "Co", "Co", "Co", "Co", "Co", "Co", "Co", "Co", "Co", "Co", "Co", "Co", "Co", "Co", "Co", "Co", "Co", "Co", "Co", "Co", "Co", "Co", "Co", "Co", "Co", "Co", "Co", "Co", "Co", "Co", "Co", "Co", "Co", "Co", "Co", "Co", "Co", "Co", "Co", "Co", "Co", "Co", "Co", "Co", "Sb"], "cell": [[3.5138, 5.555806, 0.0], [-7.0276, 5.555806, 0.0], [0.0, 1.111161, 18.178242]], "positions": [[-2.755282, 10.850548, 14.237045], [-0.865741, 7.03775, 14.852747], [-2.705789, 8.619083, 15.209393], [-4.454821, 4.749808, 15.818291], [-6.135002, 6.461293, 16.358333], [-0.867709, 8.137818, 16.918286], [-2.626793, 9.761641, 17.459788], [-4.388351, 5.872233, 17.968861], [-2.628907, 6.451279, 0.363522], [-0.851244, 8.132006, 0.906415], [-2.623365, 9.797449, 1.471771], [-0.857706, 5.885831, 1.928743], [-2.618681, 7.615966, 2.552607], [-0.861045, 9.244317, 3.100916], [-6.135989, 5.380973, 3.650357], [-0.865942, 7.060273, 4.011634], [-2.70586, 5.257502, 14.298429], [-2.577784, 7.447584, 13.087177], [-2.755044, 10.862063, 11.950803], [-0.864972, 7.046776, 11.327257], [-2.703704, 8.625374, 10.975953], [-4.459604, 4.751371, 10.381525], [-2.648904, 6.455621, 9.802074], [-0.86924, 8.151693, 9.262061], [-2.628206, 9.772106, 8.706974], [-4.390942, 5.853365, 8.249159], [-2.627353, 7.601899, 7.625528], [-0.85283, 9.235299, 7.080318], [-6.13694, 5.36538, 6.54572], [-0.854947, 7.039758, 6.210083], [-2.619416, 8.638666, 5.104382], [-4.361367, 4.892299, 5.093919], [1.159663, 5.242172, 14.231633], [-4.391364, 6.942476, 14.627066], [0.940561, 3.084455, 15.167296], [-4.339718, 10.293006, 15.876452], [0.923771, 6.44945, 16.36768], [-4.382109, 8.082938, 16.848877], [0.881298, 4.21228, 17.405274], [2.655012, 5.900499, 17.983572], [-6.137159, 6.454663, 0.35691], [-4.389812, 8.120791, 0.892142], [0.89112, 4.242767, 1.449821], [-4.383028, 5.880821, 1.952089], [0.893265, 2.059951, 2.554023], [-4.381018, 9.248, 3.096193], [0.885887, 5.380986, 3.6326], [-4.373315, 7.069194, 4.00256], [-6.123151, 7.417648, 13.093199], [-4.357088, 9.142759, 13.088093], [1.161407, 5.253958, 11.953847], [-4.391897, 6.953842, 11.553173], [0.942226, 3.091561, 11.020148], [-4.336728, 10.291891, 10.321699], [-6.136036, 6.472199, 9.822163], [-4.383002, 8.091053, 9.331145], [0.887987, 4.223084, 8.765882], [2.657706, 5.888379, 8.234172], [0.888926, 2.049155, 7.63596], [-4.389662, 9.231692, 7.100901], [0.88713, 5.367834, 6.581469], [-4.382156, 7.05011, 6.190615], [0.891895, 3.079905, 5.100569], [2.635968, 4.885647, 5.100742], [-0.795431, 5.638305, 13.091971], [2.660311, 7.010005, 14.671626], [-2.578608, 3.077332, 15.215905], [-0.796279, 4.755372, 15.644586], [-2.646535, 6.441916, 16.377243], [-0.851585, 2.571324, 16.830709], [-2.598182, 4.225526, 17.388115], [-0.855594, 5.87991, 17.92468], [0.906791, 6.4652, 0.34682], [-0.86291, 2.571444, 0.887223], [-2.613807, 4.237932, 1.447008], [2.650946, 5.888585, 1.957285], [0.892356, 7.616723, 2.557393], [-0.861545, 3.692247, 3.090625], [-2.611721, 5.377618, 3.622779], [-0.863749, 1.513676, 4.002217], [0.838149, 7.39445, 13.090958], [-0.872868, 3.449096, 13.091166], [-2.70492, 5.290776, 11.880846], [2.660703, 7.023528, 11.508828], [-2.579664, 3.086708, 10.970238], [-0.792912, 4.75722, 10.548706], [0.92763, 6.463514, 9.813509], [-0.8491, 2.58672, 9.350704], [-2.602479, 4.234273, 8.783097], [-0.855029, 5.866175, 8.305224], [0.906861, 7.615116, 7.648981], [-0.861137, 3.684919, 7.114244], [-2.611728, 5.360561, 6.58631], [-0.865052, 1.506732, 6.183267], [-2.619257, 3.078232, 5.100532], [-0.865571, 4.878916, 5.102602], [-4.435899, 3.773985, 13.092893]]}, "relaxed_by_dft_angstrom": {"symbols": ["Co", "Co", "Co", "Co", "Co", "Co", "Co", "Co", "Co", "Co", "Co", "Co", "Co", "Co", "Co", "Co", "Co", "Co", "Co", "Co", "Co", "Co", "Co", "Co", "Co", "Co", "Co", "Co", "Co", "Co", "Co", "Co", "Co", "Co", "Co", "Co", "Co", "Co", "Co", "Co", "Co", "Co", "Co", "Co", "Co", "Co", "Co", "Co", "Co", "Co", "Co", "Co", "Co", "Co", "Co", "Co", "Co", "Co", "Co", "Co", "Co", "Co", "Co", "Co", "Co", "Co", "Co", "Co", "Co", "Co", "Co", "Co", "Co", "Co", "Co", "Co", "Co", "Co", "Co", "Co", "Co", "Co", "Co", "Co", "Co", "Co", "Co", "Co", "Co", "Co", "Co", "Co", "Co", "Co", "Co", "Co", "Sb"], "cell": [[3.5138, 5.555806, 0.0], [-7.0276, 5.555806, 0.0], [0.0, 1.111161, 18.178242]], "positions": [[-2.768456, 10.861841, 14.239737], [-0.859888, 7.071099, 14.808598], [-2.703713, 8.629995, 15.192247], [-4.461756, 4.745123, 15.789768], [-6.140028, 6.459702, 16.3638], [-0.870192, 8.134295, 16.904868], [-2.628177, 9.759294, 17.453075], [-4.385962, 5.875907, 17.958901], [-2.627568, 6.451451, 0.359204], [-0.850512, 8.134452, 0.901299], [-2.620787, 9.79874, 1.467627], [-0.857928, 5.886657, 1.930278], [-2.615781, 7.618719, 2.554608], [-0.860882, 9.248079, 3.105466], [-6.134391, 5.381151, 3.643523], [-0.865565, 7.063286, 4.012584], [-2.685679, 5.247816, 14.335123], [-2.633964, 7.339535, 13.090021], [-2.769887, 10.866091, 11.94662], [-0.86236, 7.072765, 11.369109], [-2.705071, 8.62837, 10.989855], [-4.471261, 4.740603, 10.403836], [-2.64135, 6.46836, 9.817362], [-0.872753, 8.141486, 9.272487], [-2.629528, 9.766415, 8.711164], [-4.386757, 5.853974, 8.257875], [-2.625809, 7.599399, 7.625535], [-0.849576, 9.239708, 7.085756], [-6.135764, 5.362099, 6.555631], [-0.852614, 7.0464, 6.211565], [-2.614775, 8.642635, 5.104324], [-4.36059, 4.905231, 5.096882], [1.133322, 5.240099, 14.254467], [-4.400679, 6.964865, 14.653075], [0.941904, 3.086056, 15.175572], [-4.342313, 10.292994, 15.852644], [0.92212, 6.454179, 16.353935], [-4.384546, 8.086399, 16.861385], [0.890355, 4.216325, 17.415554], [2.653722, 5.902704, 17.979536], [-6.136571, 6.459642, 0.358219], [-4.385655, 8.124579, 0.898157], [0.890849, 4.245307, 1.451803], [-4.380057, 5.882612, 1.948016], [0.893189, 2.06264, 2.56286], [-4.379854, 9.252037, 3.10245], [0.885951, 5.381338, 3.631433], [-4.369358, 7.07338, 4.00415], [-6.099786, 7.416893, 13.092246], [-4.347971, 9.157861, 13.08913], [1.138265, 5.247403, 11.930436], [-4.403102, 6.967123, 11.531448], [0.945777, 3.088379, 11.009007], [-4.338362, 10.286377, 10.340794], [-6.139737, 6.466272, 9.816732], [-4.38503, 8.089474, 9.316039], [0.894302, 4.221747, 8.756836], [2.654377, 5.887774, 8.236772], [0.887977, 2.047862, 7.634868], [-4.388397, 9.235257, 7.094413], [0.886971, 5.367053, 6.583515], [-4.384817, 7.057408, 6.196815], [0.892018, 3.086278, 5.095234], [2.637044, 4.897826, 5.101185], [-0.811477, 5.580976, 13.091006], [2.674697, 7.037726, 14.679471], [-2.583144, 3.076783, 15.211254], [-0.788913, 4.75722, 15.656763], [-2.636579, 6.45952, 16.359109], [-0.847041, 2.576436, 16.851906], [-2.604369, 4.23196, 17.380181], [-0.854822, 5.888067, 17.921438], [0.905448, 6.468951, 0.340215], [-0.86468, 2.579337, 0.885091], [-2.614852, 4.238511, 1.443599], [2.649046, 5.892371, 1.953526], [0.89181, 7.619626, 2.558195], [-0.862463, 3.693358, 3.096085], [-2.611525, 5.374552, 3.620206], [-0.86736, 1.516504, 4.003802], [0.887173, 7.359266, 13.088251], [-0.848719, 3.368626, 13.086641], [-2.686082, 5.253169, 11.840167], [2.678859, 7.044128, 11.50062], [-2.585003, 3.076938, 10.971274], [-0.783339, 4.752529, 10.537557], [0.92546, 6.460694, 9.828275], [-0.846546, 2.585492, 9.329962], [-2.608021, 4.237244, 8.79556], [-0.855173, 5.871795, 8.311432], [0.904687, 7.615276, 7.658779], [-0.866453, 3.692366, 7.114845], [-2.611826, 5.357775, 6.592662], [-0.868252, 1.515939, 6.188151], [-2.624834, 3.083232, 5.099258], [-0.866142, 4.883723, 5.103883], [-4.452864, 3.787314, 13.089709]]}}, {"cell": "Σ5(310) tilt boundary with one Sb", "site": "in place of one Co, 0.1 Å from site 3, with like sites only 2.21 Å apart, 10 neighbours at 2.37–2.73 Å and the next at 3.36", "energy_from_the_grain_eV": -0.547, "dft_version": "0.2.0", "k_mesh": [5, 4, 2], "energy_eV": -493985.3506448921, "stress_GPa": [[-1.6406, 0.0536, -0.0374], [0.0536, -0.7401, 0.1279], [-0.0374, 0.1279, -1.7811]], "total_site_moment_bohr_magnetons": 184.32, "start_made_by": "relaxation in the learned potential PET-OMat", "start_angstrom": {"symbols": ["Co", "Co", "Co", "Co", "Co", "Co", "Co", "Co", "Co", "Co", "Co", "Co", "Co", "Co", "Co", "Co", "Co", "Co", "Co", "Co", "Co", "Co", "Co", "Co", "Co", "Co", "Co", "Co", "Co", "Co", "Co", "Co", "Co", "Co", "Co", "Co", "Co", "Co", "Co", "Co", "Co", "Co", "Co", "Co", "Co", "Co", "Co", "Co", "Co", "Co", "Co", "Co", "Co", "Co", "Co", "Co", "Co", "Co", "Co", "Co", "Co", "Co", "Co", "Co", "Sb", "Co", "Co", "Co", "Co", "Co", "Co", "Co", "Co", "Co", "Co", "Co", "Co", "Co", "Co", "Co", "Co", "Co", "Co", "Co", "Co", "Co", "Co", "Co", "Co", "Co", "Co", "Co", "Co", "Co", "Co", "Co"], "cell": [[3.5138, 5.555806, 0.0], [-7.0276, 5.555806, 0.0], [0.0, 1.111161, 18.178242]], "positions": [[-2.59751, 10.798245, 14.205366], [-0.843178, 7.010729, 14.633254], [-2.631797, 8.617157, 15.136569], [-4.45837, 4.685559, 15.824562], [-6.166485, 6.408959, 16.324831], [-0.876649, 8.050608, 16.838753], [-2.654423, 9.715501, 17.392985], [-4.407452, 5.843898, 17.949737], [-2.642607, 6.406471, 0.345348], [-0.883125, 8.077234, 0.879181], [-2.639583, 9.739127, 1.453963], [-0.876392, 5.839906, 1.943332], [-2.633758, 7.565092, 2.566197], [-0.876104, 9.193668, 3.100626], [-6.151832, 5.322763, 3.640657], [-0.871401, 7.011877, 4.017664], [-2.676162, 7.445503, 13.061078], [-0.958782, 9.149693, 12.965374], [-2.630599, 10.822046, 11.979435], [-0.879081, 6.966634, 11.547526], [-2.645802, 8.634112, 11.02873], [-4.433596, 4.701662, 10.461106], [-2.633683, 6.477917, 9.801262], [-0.871791, 8.089142, 9.365367], [-2.648968, 9.743603, 8.781973], [-4.404963, 5.839518, 8.292105], [-2.636095, 7.587451, 7.637721], [-0.869119, 9.202715, 7.136561], [-6.155072, 5.317653, 6.594395], [-0.866251, 7.014218, 6.215236], [-2.636394, 8.587364, 5.113995], [-4.391617, 4.835411, 5.116823], [0.851785, 5.261635, 14.206967], [-4.443261, 7.020812, 14.670072], [0.852467, 3.064797, 15.128124], [-4.393183, 10.240002, 15.670903], [0.899876, 6.391985, 16.336293], [-4.406692, 8.068923, 16.834224], [0.889074, 4.157828, 17.396916], [2.637909, 5.821022, 17.941982], [-6.150369, 6.402821, 0.344989], [-4.394601, 8.067975, 0.901704], [0.881437, 4.188176, 1.449984], [-4.395343, 5.831387, 1.949235], [0.87264, 2.004773, 2.555088], [-4.396046, 9.193594, 3.103228], [0.875486, 5.324833, 3.637145], [-4.39659, 7.01131, 4.016326], [-6.104947, 7.410168, 13.077428], [-4.40166, 9.258918, 13.094924], [0.876709, 5.285491, 11.987332], [-4.399407, 6.968857, 11.513086], [0.878964, 3.08346, 11.040774], [-4.396467, 10.262392, 10.507312], [-6.163926, 6.435233, 9.864649], [-4.404299, 8.092306, 9.353232], [0.88257, 4.193231, 8.788053], [2.632037, 5.83251, 8.301615], [0.870259, 2.011837, 7.674101], [-4.404082, 9.196126, 7.120997], [0.877642, 5.32723, 6.594444], [-4.403847, 7.006559, 6.213898], [0.876561, 3.033277, 5.117935], [2.631616, 4.839401, 5.113015], [-2.647937, 5.173653, 14.141486], [2.652499, 6.904223, 14.564676], [-2.603657, 2.942399, 15.253126], [-0.815006, 4.70509, 15.819014], [-2.639226, 6.449416, 16.395057], [-0.860823, 2.49174, 16.823656], [-2.630671, 4.177553, 17.411826], [-0.867392, 5.841116, 17.956395], [0.886808, 6.4109, 0.33372], [-0.873949, 2.519147, 0.875992], [-2.635919, 4.191554, 1.450039], [2.634298, 5.831, 1.939067], [0.879725, 7.562334, 2.545527], [-0.879699, 3.640896, 3.098233], [-2.633962, 5.326884, 3.640088], [-0.883446, 1.457536, 4.017021], [0.874904, 7.451961, 13.090266], [-0.788948, 3.591799, 12.989441], [-2.641555, 5.293042, 11.778136], [2.640808, 6.947276, 11.584461], [-2.625278, 3.064126, 11.042786], [-0.837023, 4.708861, 10.471014], [0.888827, 6.438962, 9.869972], [-0.874953, 2.528557, 9.380456], [-2.629169, 4.203859, 8.803202], [-0.866125, 5.84335, 8.29182], [0.884488, 7.576415, 7.681784], [-0.879353, 3.643716, 7.140536], [-2.633875, 5.329664, 6.60236], [-0.881299, 1.45368, 6.217598], [-2.63577, 3.036716, 5.120119], [-0.879988, 4.835096, 5.118949]]}, "relaxed_by_dft_angstrom": {"symbols": ["Co", "Co", "Co", "Co", "Co", "Co", "Co", "Co", "Co", "Co", "Co", "Co", "Co", "Co", "Co", "Co", "Co", "Co", "Co", "Co", "Co", "Co", "Co", "Co", "Co", "Co", "Co", "Co", "Co", "Co", "Co", "Co", "Co", "Co", "Co", "Co", "Co", "Co", "Co", "Co", "Co", "Co", "Co", "Co", "Co", "Co", "Co", "Co", "Co", "Co", "Co", "Co", "Co", "Co", "Co", "Co", "Co", "Co", "Co", "Co", "Co", "Co", "Co", "Co", "Sb", "Co", "Co", "Co", "Co", "Co", "Co", "Co", "Co", "Co", "Co", "Co", "Co", "Co", "Co", "Co", "Co", "Co", "Co", "Co", "Co", "Co", "Co", "Co", "Co", "Co", "Co", "Co", "Co", "Co", "Co", "Co"], "cell": [[3.5138, 5.555806, 0.0], [-7.0276, 5.555806, 0.0], [0.0, 1.111161, 18.178242]], "positions": [[-2.582219, 10.794906, 14.210693], [-0.851923, 7.033051, 14.640012], [-2.640692, 8.624521, 15.133772], [-4.448579, 4.680054, 15.813273], [-6.16357, 6.413161, 16.327244], [-0.875688, 8.046559, 16.857379], [-2.653584, 9.712897, 17.394719], [-4.4073, 5.839988, 17.948326], [-2.645083, 6.405318, 0.342376], [-0.884095, 8.077161, 0.882264], [-2.639933, 9.736551, 1.45642], [-0.876562, 5.837451, 1.942494], [-2.635902, 7.55912, 2.562995], [-0.88044, 9.193688, 3.10526], [-6.150374, 5.319523, 3.640774], [-0.875077, 7.013297, 4.017994], [-2.69675, 7.432895, 13.066552], [-1.005145, 9.132543, 12.937607], [-2.6593, 10.815242, 11.972881], [-0.877026, 6.982774, 11.562819], [-2.671943, 8.621164, 11.026163], [-4.455029, 4.688377, 10.470789], [-2.636119, 6.477802, 9.806282], [-0.880896, 8.08545, 9.362624], [-2.65545, 9.739666, 8.776879], [-4.406129, 5.834216, 8.295088], [-2.637428, 7.584132, 7.638271], [-0.870243, 9.204031, 7.139048], [-6.154855, 5.315914, 6.594076], [-0.864856, 7.017901, 6.21675], [-2.636922, 8.586607, 5.108852], [-4.389482, 4.836394, 5.119684], [0.840675, 5.292574, 14.211435], [-4.434018, 7.023192, 14.68877], [0.862181, 3.075663, 15.12671], [-4.393393, 10.245254, 15.672613], [0.898625, 6.394054, 16.344269], [-4.413296, 8.075169, 16.846261], [0.887201, 4.160958, 17.398649], [2.640876, 5.823187, 17.940923], [-6.148219, 6.402374, 0.346504], [-4.395648, 8.071856, 0.902876], [0.882514, 4.184961, 1.451851], [-4.396663, 5.830933, 1.947608], [0.876382, 2.002375, 2.564429], [-4.394219, 9.191623, 3.108863], [0.875207, 5.321854, 3.634682], [-4.392348, 7.009063, 4.019636], [-6.087745, 7.383989, 13.081446], [-4.4171, 9.268445, 13.098319], [0.901298, 5.310729, 11.987926], [-4.407639, 6.960439, 11.513299], [0.898533, 3.08467, 11.040655], [-4.400649, 10.273397, 10.480121], [-6.165438, 6.433916, 9.857448], [-4.409123, 8.086637, 9.346081], [0.884481, 4.192652, 8.778372], [2.63181, 5.837879, 8.291378], [0.867836, 2.009528, 7.666912], [-4.405167, 9.195612, 7.113818], [0.875737, 5.328628, 6.59475], [-4.405199, 7.006004, 6.216819], [0.873052, 3.035855, 5.112831], [2.629519, 4.846637, 5.113232], [-2.647902, 5.143741, 14.120207], [2.655649, 6.904023, 14.568629], [-2.599914, 2.939234, 15.264566], [-0.822722, 4.712899, 15.803332], [-2.639411, 6.4409, 16.377769], [-0.853963, 2.493999, 16.832569], [-2.628506, 4.175855, 17.423944], [-0.869734, 5.837995, 17.956868], [0.887548, 6.406496, 0.336941], [-0.870252, 2.518229, 0.882617], [-2.636599, 4.189604, 1.450046], [2.636234, 5.827598, 1.942162], [0.878278, 7.56333, 2.552742], [-0.877847, 3.640209, 3.104117], [-2.634667, 5.320649, 3.636674], [-0.88511, 1.458059, 4.014022], [0.882063, 7.500498, 13.094065], [-0.707911, 3.580394, 12.998336], [-2.645155, 5.255725, 11.751193], [2.647308, 6.965842, 11.585276], [-2.62484, 3.052188, 11.03051], [-0.815979, 4.716173, 10.486154], [0.890884, 6.441594, 9.866027], [-0.864253, 2.533444, 9.377597], [-2.628788, 4.204616, 8.80645], [-0.866546, 5.841582, 8.29503], [0.884769, 7.579445, 7.68298], [-0.881185, 3.647819, 7.138709], [-2.632385, 5.328026, 6.606528], [-0.885852, 1.460685, 6.213503], [-2.63351, 3.039028, 5.117556], [-0.880166, 4.840483, 5.118547]]}}, {"cell": "clean Σ5(100) twist boundary", "dft_version": "0.2.0", "k_mesh": [4, 4, 2], "energy_eV": -513145.8008726877, "stress_GPa": [[2.1205, -0.0032, 0.052], [-0.0032, 2.1253, -0.1039], [0.052, -0.1039, 0.7762]], "total_site_moment_bohr_magnetons": 195.7, "start_made_by": "relaxation in the learned potential PET-OMat", "start_angstrom": {"symbols": ["Co", "Co", "Co", "Co", "Co", "Co", "Co", "Co", "Co", "Co", "Co", "Co", "Co", "Co", "Co", "Co", "Co", "Co", "Co", "Co", "Co", "Co", "Co", "Co", "Co", "Co", "Co", "Co", "Co", "Co", "Co", "Co", "Co", "Co", "Co", "Co", "Co", "Co", "Co", "Co", "Co", "Co", "Co", "Co", "Co", "Co", "Co", "Co", "Co", "Co", "Co", "Co", "Co", "Co", "Co", "Co", "Co", "Co", "Co", "Co", "Co", "Co", "Co", "Co", "Co", "Co", "Co", "Co", "Co", "Co", "Co", "Co", "Co", "Co", "Co", "Co", "Co", "Co", "Co", "Co", "Co", "Co", "Co", "Co", "Co", "Co", "Co", "Co", "Co", "Co", "Co", "Co", "Co", "Co", "Co", "Co", "Co", "Co", "Co", "Co"], "cell": [[7.453895, -2.484632, 0.0], [2.484632, 7.453895, 0.0], [0.041411, -0.082821, 18.012229]], "positions": [[7.555285, 2.411191, 14.566749], [2.457577, 2.412761, 14.564645], [2.53662, 4.83325, 14.547994], [4.999454, 2.428413, 14.39701], [7.508661, -0.006897, 14.579157], [8.761604, 3.664341, 16.238944], [3.777966, 3.635213, 16.248772], [6.243269, 1.19243, 16.242713], [1.264661, 1.160509, 16.253542], [1.291151, 3.660859, 16.351185], [2.486001, 7.464932, 0.010518], [7.440442, 0.000803, 0.009139], [7.444361, 2.511895, 0.010707], [2.500426, 2.479785, 0.010321], [2.503322, 4.995065, 0.011922], [1.223394, 1.243916, 1.786878], [1.245772, 3.738006, 1.681547], [8.720062, 3.747938, 1.788441], [3.739682, 3.717143, 1.787354], [6.204811, 1.275381, 1.787699], [2.422438, 2.496818, 3.469056], [2.486878, 4.914631, 3.468794], [2.488417, 7.46432, 3.637353], [7.458682, 0.075435, 3.467399], [7.521989, 2.493816, 3.467871], [2.769241, 5.7717, 12.472725], [7.165768, -0.792041, 12.474829], [6.664953, 2.788164, 12.49148], [8.703415, 1.23207, 12.642464], [3.291428, 2.215989, 12.460317], [6.980185, 1.015601, 10.80053], [1.482067, 2.015431, 10.790702], [8.460918, 2.968712, 10.796761], [2.963584, 3.974241, 10.785932], [7.464391, -2.47404, 10.688289], [8.698516, 1.25148, 9.016727], [3.215246, 2.239615, 9.018106], [2.741839, 5.705359, 9.016538], [7.203685, -0.715155, 9.016925], [6.733015, 2.747258, 9.015323], [2.964139, 3.974005, 7.240367], [4.972838, 2.495453, 7.345698], [6.980726, 1.01503, 7.238804], [1.48323, 2.018467, 7.239891], [8.462793, 2.970995, 7.239546], [7.170519, -0.787765, 5.558189], [6.658802, 2.782363, 5.558451], [8.699477, 1.253781, 5.389892], [3.285895, 2.209428, 5.559846], [2.773953, 5.778308, 5.559375], [2.586021, -0.073441, 14.566749], [7.426841, 4.897393, 14.564645], [5.021252, -0.136013, 14.547994], [2.514822, 7.397676, 14.39701], [5.024029, 4.962367, 14.579157], [3.792341, 1.17971, 16.238944], [6.262598, -1.33405, 16.248772], [3.758637, 6.161694, 16.242713], [6.233924, 3.645141, 16.253542], [6.260415, 6.145491, 16.351185], [4.970633, 2.495669, 0.010518], [4.95581, 4.970066, 0.009139], [2.475097, 0.027263, 0.010707], [7.469689, 4.964416, 0.010321], [4.987954, 0.025801, 0.011922], [6.192657, 3.728548, 1.786878], [6.215035, 6.222638, 1.681547], [3.750799, 1.263307, 1.788441], [6.224313, -1.25212, 1.787354], [3.720179, 6.244645, 1.787699], [7.391701, 4.98145, 3.469056], [4.97151, -0.054632, 3.468794], [4.973049, 2.495057, 3.637353], [4.97405, 5.044698, 3.467399], [2.552725, 0.009185, 3.467871], [5.253872, 0.802436, 12.472725], [4.681136, 4.177223, 12.474829], [1.69569, 0.303532, 12.49148], [3.734152, -1.252562, 12.642464], [8.260691, 4.700621, 12.460317], [4.495553, 5.984865, 10.80053], [6.451331, 4.500063, 10.790702], [3.491655, 0.48408, 10.796761], [5.448216, -0.995022, 10.785932], [4.979759, 2.495223, 10.688289], [3.729253, -1.233151, 9.016727], [8.184509, 4.724247, 9.018106], [5.226471, 0.736095, 9.016538], [4.719053, 4.254109, 9.016925], [1.763752, 0.262626, 9.015323], [5.448771, -0.995259, 7.240367], [7.45747, -2.473811, 7.345698], [4.496095, 5.984294, 7.238804], [6.452494, 4.503098, 7.239891], [3.49353, 0.486364, 7.239546], [4.685887, 4.181498, 5.558189], [1.689539, 0.297731, 5.558451], [3.730213, -1.230851, 5.389892], [8.255159, 4.69406, 5.559846], [5.258585, 0.809045, 5.559375]]}, "relaxed_by_dft_angstrom": {"symbols": ["Co", "Co", "Co", "Co", "Co", "Co", "Co", "Co", "Co", "Co", "Co", "Co", "Co", "Co", "Co", "Co", "Co", "Co", "Co", "Co", "Co", "Co", "Co", "Co", "Co", "Co", "Co", "Co", "Co", "Co", "Co", "Co", "Co", "Co", "Co", "Co", "Co", "Co", "Co", "Co", "Co", "Co", "Co", "Co", "Co", "Co", "Co", "Co", "Co", "Co", "Co", "Co", "Co", "Co", "Co", "Co", "Co", "Co", "Co", "Co", "Co", "Co", "Co", "Co", "Co", "Co", "Co", "Co", "Co", "Co", "Co", "Co", "Co", "Co", "Co", "Co", "Co", "Co", "Co", "Co", "Co", "Co", "Co", "Co", "Co", "Co", "Co", "Co", "Co", "Co", "Co", "Co", "Co", "Co", "Co", "Co", "Co", "Co", "Co", "Co"], "cell": [[7.453895, -2.484632, 0.0], [2.484632, 7.453895, 0.0], [0.041411, -0.082821, 18.012229]], "positions": [[7.574829, 2.418711, 14.557733], [2.432145, 2.408647, 14.555177], [2.541164, 4.8124, 14.54188], [4.997622, 2.438359, 14.390403], [7.501468, 0.018266, 14.568661], [8.760157, 3.667073, 16.238679], [3.775393, 3.638, 16.252567], [6.242209, 1.196888, 16.241998], [1.262055, 1.164891, 16.256473], [1.288668, 3.663792, 16.35432], [2.48478, 7.466717, 0.010639], [7.432556, 0.006865, 0.010212], [7.447611, 2.520779, 0.010316], [2.496038, 2.474037, 0.010935], [2.510206, 4.99364, 0.011153], [1.222444, 1.245851, 1.785334], [1.245297, 3.739597, 1.678866], [8.720533, 3.748169, 1.787261], [3.738557, 3.717602, 1.785328], [6.205424, 1.27712, 1.787202], [2.399749, 2.491655, 3.476951], [2.492056, 4.89271, 3.477289], [2.486952, 7.46588, 3.64385], [7.45224, 0.099365, 3.477366], [7.544876, 2.500732, 3.477572], [2.786984, 5.782823, 12.481741], [7.147217, -0.809918, 12.484297], [6.650999, 2.804309, 12.497594], [8.710272, 1.224636, 12.649071], [3.307243, 2.195138, 12.470813], [6.981502, 1.012804, 10.800795], [1.482753, 2.0117, 10.786907], [8.463848, 2.965188, 10.797476], [2.965526, 3.969527, 10.783001], [7.465246, -2.477787, 10.685154], [8.699212, 1.249433, 9.016606], [3.215365, 2.22967, 9.017033], [2.750897, 5.702629, 9.016929], [7.196454, -0.715217, 9.016311], [6.736006, 2.75362, 9.016092], [2.965117, 3.972084, 7.241911], [4.973826, 2.494118, 7.348379], [6.981194, 1.015268, 7.239984], [1.482923, 2.017292, 7.241917], [8.464552, 2.970443, 7.240043], [7.152775, -0.802818, 5.550295], [6.644372, 2.799658, 5.549956], [8.699845, 1.251672, 5.383395], [3.301175, 2.189917, 5.549879], [2.793218, 5.792469, 5.549673], [2.605566, -0.06592, 14.557733], [7.401409, 4.893279, 14.555177], [5.025795, -0.156864, 14.54188], [2.51299, 7.407622, 14.390403], [5.016837, 4.987529, 14.568661], [3.790894, 1.182442, 16.238679], [6.260024, -1.331263, 16.252567], [3.757577, 6.166151, 16.241998], [6.231318, 3.649522, 16.256473], [6.257931, 6.148423, 16.35432], [4.969412, 2.497453, 0.010639], [4.947925, 4.976129, 0.010212], [2.478348, 0.036147, 0.010316], [7.465301, 4.958669, 0.010935], [4.994838, 0.024376, 0.011153], [6.191707, 3.730483, 1.785334], [6.21456, 6.224229, 1.678866], [3.751269, 1.263538, 1.787261], [6.223189, -1.251661, 1.785328], [3.720792, 6.246383, 1.787202], [7.369012, 4.976286, 3.476951], [4.976688, -0.076554, 3.477289], [4.971583, 2.496616, 3.64385], [4.967609, 5.068629, 3.477366], [2.575613, 0.016101, 3.477572], [5.271616, 0.813559, 12.481741], [4.662586, 4.159346, 12.484297], [1.681735, 0.319677, 12.497594], [3.741009, -1.259995, 12.649071], [8.276506, 4.679769, 12.470813], [4.49687, 5.982068, 10.800795], [6.452016, 4.496331, 10.786907], [3.494584, 0.480557, 10.797476], [5.450158, -0.999736, 10.783001], [4.980614, 2.491477, 10.685154], [3.729948, -1.235199, 9.016606], [8.184628, 4.714302, 9.017033], [5.235528, 0.733366, 9.016929], [4.711823, 4.254047, 9.016311], [1.766742, 0.268989, 9.016092], [5.449749, -0.99718, 7.241911], [7.458458, -2.475146, 7.348379], [4.496562, 5.984532, 7.239984], [6.452186, 4.501924, 7.241917], [3.495288, 0.485811, 7.240043], [4.668143, 4.166445, 5.550295], [1.675108, 0.315026, 5.549956], [3.730581, -1.232959, 5.383395], [8.270438, 4.674549, 5.549879], [5.27785, 0.823206, 5.549673]]}}, {"cell": "Σ5(100) twist boundary with one Sb", "site": "in place of one Co, 0.0 Å from site 5, 12 neighbours at 2.60–2.68 Å and the next at 3.42", "energy_from_the_grain_eV": -0.808, "dft_version": "0.2.0", "k_mesh": [4, 4, 2], "energy_eV": -514512.84939624136, "stress_GPa": [[0.6621, -0.0037, 0.0543], [-0.0037, 0.6661, -0.1036], [0.0543, -0.1036, -0.7209]], "total_site_moment_bohr_magnetons": 192.77, "start_made_by": "relaxation in the learned potential PET-OMat", "start_angstrom": {"symbols": ["Co", "Co", "Co", "Co", "Co", "Co", "Co", "Co", "Co", "Co", "Co", "Co", "Co", "Co", "Co", "Co", "Co", "Co", "Co", "Co", "Co", "Co", "Co", "Co", "Co", "Co", "Co", "Co", "Co", "Co", "Co", "Co", "Co", "Co", "Co", "Co", "Co", "Co", "Co", "Co", "Co", "Co", "Co", "Co", "Co", "Co", "Co", "Co", "Co", "Co", "Co", "Co", "Co", "Sb", "Co", "Co", "Co", "Co", "Co", "Co", "Co", "Co", "Co", "Co", "Co", "Co", "Co", "Co", "Co", "Co", "Co", "Co", "Co", "Co", "Co", "Co", "Co", "Co", "Co", "Co", "Co", "Co", "Co", "Co", "Co", "Co", "Co", "Co", "Co", "Co", "Co", "Co", "Co", "Co", "Co", "Co", "Co", "Co", "Co", "Co"], "cell": [[7.453895, -2.484632, 0.0], [2.484632, 7.453895, 0.0], [0.041411, -0.082821, 18.012229]], "positions": [[7.576634, 2.458216, 14.576438], [2.431238, 2.373606, 14.57481], [2.547088, 4.691376, 14.505882], [4.996982, 2.448119, 14.401671], [7.498462, 0.140816, 14.536359], [8.712815, 3.635255, 16.316241], [3.764983, 3.624274, 16.284043], [6.253061, 1.223237, 16.271148], [1.306754, 1.208735, 16.334139], [1.290498, 3.67011, 16.375064], [2.484394, 7.473771, 0.032685], [7.435283, 0.024249, 0.038806], [7.449231, 2.533683, 0.034989], [2.494296, 2.474141, 0.037441], [2.506903, 4.989294, 0.039617], [1.221363, 1.249454, 1.801296], [1.244586, 3.745367, 1.704167], [8.720759, 3.755923, 1.802954], [3.742242, 3.724773, 1.811019], [6.202289, 1.281987, 1.812548], [2.399243, 2.495722, 3.488325], [2.490652, 4.899227, 3.488156], [2.487022, 7.470699, 3.652918], [7.452749, 0.103131, 3.489609], [7.545486, 2.507023, 3.489613], [2.775237, 5.716075, 12.405842], [7.156617, -0.753652, 12.423378], [6.655825, 2.781839, 12.497378], [8.707735, 1.225983, 12.62629], [3.308361, 2.220904, 12.475183], [6.971517, 1.011933, 10.785939], [1.493243, 2.02206, 10.768392], [8.453338, 2.95507, 10.773501], [2.977644, 3.968385, 10.766423], [7.467187, -2.476661, 10.69058], [8.700078, 1.250196, 9.005366], [3.221128, 2.228358, 9.00076], [2.75205, 5.705181, 9.012064], [7.197864, -0.714519, 9.011529], [6.731407, 2.757388, 8.999998], [2.965587, 3.975217, 7.239892], [4.974963, 2.495731, 7.341484], [6.984025, 1.015626, 7.238497], [1.48378, 2.018501, 7.240934], [8.466423, 2.972595, 7.24008], [7.153951, -0.802676, 5.555308], [6.645709, 2.802673, 5.55539], [8.701408, 1.255251, 5.389196], [3.30264, 2.190564, 5.55378], [2.79641, 5.796537, 5.55453], [2.726185, -0.055575, 14.531376], [7.282255, 4.898028, 14.515923], [5.05697, -0.148045, 14.561785], [2.512833, 7.405583, 14.358423], [4.977508, 4.995815, 14.588624], [3.811523, 1.178995, 16.272082], [6.222618, -1.277875, 16.327261], [3.796548, 6.127111, 16.321309], [6.212865, 3.667718, 16.283715], [6.258122, 6.153698, 16.375838], [4.970249, 2.504325, 0.041568], [4.941821, 4.983577, 0.035661], [2.489569, 0.039028, 0.039126], [7.455142, 4.967946, 0.039585], [5.001534, 0.028662, 0.036786], [6.192953, 3.732842, 1.810731], [6.214075, 6.229739, 1.704433], [3.750146, 1.272838, 1.812658], [6.225086, -1.246473, 1.801437], [3.718662, 6.252846, 1.802975], [7.369929, 4.982321, 3.489058], [4.977331, -0.071397, 3.488018], [4.971732, 2.502037, 3.656741], [4.965797, 5.0743, 3.489772], [2.574715, 0.020614, 3.489401], [5.250978, 0.814363, 12.484976], [4.689157, 4.163109, 12.485649], [1.748225, 0.30803, 12.429028], [3.742721, -1.256642, 12.62725], [8.21983, 4.688617, 12.402578], [4.509092, 5.972975, 10.779458], [6.453578, 4.48687, 10.771505], [3.496478, 0.49317, 10.782465], [5.44166, -0.987872, 10.762726], [4.981245, 2.492454, 10.680916], [3.731312, -1.232793, 9.005672], [8.186528, 4.716598, 9.011818], [5.239325, 0.739956, 9.000941], [4.710939, 4.25045, 9.000319], [1.767168, 0.270829, 9.01158], [5.451908, -0.995667, 7.240449], [7.459949, -2.473537, 7.350674], [4.497758, 5.987056, 7.240328], [6.455288, 4.505092, 7.240393], [3.495246, 0.486388, 7.238249], [4.669395, 4.168753, 5.555503], [1.674236, 0.317712, 5.555095], [3.731757, -1.229758, 5.38897], [8.274294, 4.674867, 5.554335], [5.280793, 0.825356, 5.554244]]}, "relaxed_by_dft_angstrom": {"symbols": ["Co", "Co", "Co", "Co", "Co", "Co", "Co", "Co", "Co", "Co", "Co", "Co", "Co", "Co", "Co", "Co", "Co", "Co", "Co", "Co", "Co", "Co", "Co", "Co", "Co", "Co", "Co", "Co", "Co", "Co", "Co", "Co", "Co", "Co", "Co", "Co", "Co", "Co", "Co", "Co", "Co", "Co", "Co", "Co", "Co", "Co", "Co", "Co", "Co", "Co", "Co", "Co", "Co", "Sb", "Co", "Co", "Co", "Co", "Co", "Co", "Co", "Co", "Co", "Co", "Co", "Co", "Co", "Co", "Co", "Co", "Co", "Co", "Co", "Co", "Co", "Co", "Co", "Co", "Co", "Co", "Co", "Co", "Co", "Co", "Co", "Co", "Co", "Co", "Co", "Co", "Co", "Co", "Co", "Co", "Co", "Co", "Co", "Co", "Co", "Co"], "cell": [[7.453895, -2.484632, 0.0], [2.484632, 7.453895, 0.0], [0.041411, -0.082821, 18.012229]], "positions": [[7.574136, 2.454307, 14.581959], [2.429466, 2.386081, 14.573789], [2.555099, 4.725555, 14.517504], [4.998982, 2.442306, 14.387576], [7.484899, 0.119108, 14.544897], [8.713203, 3.641396, 16.317822], [3.767427, 3.628622, 16.280943], [6.248094, 1.219974, 16.274146], [1.304957, 1.203264, 16.328109], [1.288579, 3.669188, 16.37357], [2.484484, 7.475709, 0.044782], [7.436547, 0.025044, 0.03916], [7.447328, 2.53014, 0.041782], [2.493659, 2.479959, 0.042696], [2.503352, 4.98875, 0.043163], [1.219554, 1.25335, 1.803776], [1.242981, 3.746549, 1.704361], [8.721096, 3.756894, 1.803193], [3.739478, 3.726491, 1.808935], [6.203193, 1.284204, 1.808651], [2.404992, 2.501306, 3.48671], [2.489571, 4.906297, 3.486837], [2.488718, 7.47057, 3.659138], [7.450148, 0.102903, 3.490565], [7.538739, 2.508941, 3.487174], [2.762216, 5.718089, 12.400495], [7.174218, -0.755857, 12.419812], [6.668933, 2.776933, 12.495812], [8.704161, 1.231604, 12.627716], [3.296918, 2.220206, 12.473506], [6.972862, 1.013853, 10.783281], [1.493608, 2.019748, 10.767358], [8.455817, 2.9578, 10.768811], [2.980048, 3.964416, 10.766827], [7.46645, -2.475271, 10.67099], [8.701876, 1.248257, 9.00451], [3.223946, 2.231027, 9.002333], [2.753243, 5.702834, 9.008608], [7.199702, -0.716795, 9.007569], [6.730032, 2.75096, 9.000709], [2.967035, 3.970658, 7.239025], [4.97526, 2.493448, 7.335105], [6.984606, 1.014743, 7.238741], [1.486036, 2.015829, 7.237712], [8.466308, 2.970788, 7.239288], [7.161704, -0.799877, 5.558539], [6.652526, 2.79501, 5.5584], [8.701834, 1.25475, 5.38629], [3.297487, 2.190155, 5.554779], [2.790291, 5.787629, 5.559064], [2.700578, -0.041952, 14.538267], [7.30833, 4.887875, 14.527994], [5.049427, -0.146184, 14.562977], [2.513475, 7.398046, 14.371926], [4.983318, 4.998763, 14.590788], [3.806488, 1.184858, 16.272113], [6.228171, -1.280283, 16.321774], [3.790045, 6.127497, 16.322914], [6.21444, 3.665351, 16.283654], [6.257108, 6.155605, 16.373613], [4.969418, 2.506483, 0.038225], [4.945412, 4.984487, 0.041798], [2.489037, 0.039317, 0.040994], [7.452944, 4.972653, 0.041249], [4.995572, 0.030619, 0.042802], [6.191957, 3.73717, 1.80895], [6.212794, 6.231614, 1.704395], [3.749745, 1.273371, 1.808618], [6.223009, -1.245381, 1.803924], [3.719224, 6.256288, 1.803093], [7.373759, 4.98539, 3.488363], [4.973897, -0.062108, 3.485275], [4.973438, 2.501728, 3.6612], [4.966057, 5.071912, 3.488775], [2.570258, 0.024952, 3.488894], [5.250276, 0.800732, 12.480798], [4.692468, 4.17435, 12.486304], [1.747992, 0.291358, 12.424038], [3.740437, -1.254287, 12.627863], [8.22239, 4.70282, 12.399662], [4.507456, 5.972952, 10.774732], [6.45141, 4.485841, 10.773643], [3.50055, 0.493232, 10.77779], [5.445086, -0.990484, 10.761438], [4.981967, 2.491233, 10.682879], [3.733004, -1.23575, 9.004687], [8.187412, 4.715194, 9.008762], [5.236229, 0.739777, 9.001712], [4.716741, 4.246042, 9.001623], [1.767699, 0.268782, 9.007238], [5.453302, -0.997545, 7.238319], [7.46, -2.476105, 7.347169], [4.498356, 5.982642, 7.238835], [6.45428, 4.501972, 7.238661], [3.498436, 0.484243, 7.238799], [4.673565, 4.171709, 5.556382], [1.681216, 0.306398, 5.560729], [3.732796, -1.230138, 5.386245], [8.268673, 4.67815, 5.557006], [5.278724, 0.816748, 5.556653]]}}, {"cell": "Σ5(100) twist boundary with one Sb", "site": "in place of one Co, 0.1 Å from site 3, 10 neighbours at 2.45–2.74 Å and the next at 3.28", "energy_from_the_grain_eV": -0.625, "dft_version": "0.2.0", "k_mesh": [4, 4, 2], "energy_eV": -514512.65511111513, "stress_GPa": [[0.6105, 0.0153, -0.3611], [0.0153, 0.7879, 0.0655], [-0.3611, 0.0655, -0.9789]], "total_site_moment_bohr_magnetons": 192.64, "start_made_by": "relaxation in the learned potential PET-OMat", "start_angstrom": {"symbols": ["Co", "Co", "Co", "Co", "Co", "Co", "Co", "Co", "Co", "Co", "Co", "Co", "Co", "Co", "Co", "Co", "Co", "Co", "Co", "Co", "Co", "Co", "Co", "Co", "Co", "Co", "Co", "Co", "Co", "Co", "Co", "Co", "Co", "Co", "Co", "Co", "Co", "Co", "Co", "Co", "Co", "Co", "Co", "Co", "Co", "Co", "Co", "Co", "Co", "Co", "Sb", "Co", "Co", "Co", "Co", "Co", "Co", "Co", "Co", "Co", "Co", "Co", "Co", "Co", "Co", "Co", "Co", "Co", "Co", "Co", "Co", "Co", "Co", "Co", "Co", "Co", "Co", "Co", "Co", "Co", "Co", "Co", "Co", "Co", "Co", "Co", "Co", "Co", "Co", "Co", "Co", "Co", "Co", "Co", "Co", "Co", "Co", "Co", "Co", "Co"], "cell": [[7.453895, -2.484632, 0.0], [2.484632, 7.453895, 0.0], [0.041411, -0.082821, 18.012229]], "positions": [[7.625309, 2.305437, 14.574924], [2.558273, 2.43517, 14.568381], [2.631901, 4.779177, 14.509956], [5.068048, 2.293406, 14.42787], [7.673354, -0.103612, 14.591602], [8.820693, 3.569604, 16.255908], [3.851998, 3.538478, 16.310034], [6.343228, 1.045683, 16.24753], [1.320856, 1.112606, 16.359391], [1.38305, 3.592302, 16.377705], [2.557079, 7.353424, 0.040987], [7.52332, -0.088361, 0.047253], [7.534912, 2.400498, 0.050098], [2.579589, 2.371331, 0.042438], [2.588945, 4.896871, 0.044251], [1.306132, 1.126978, 1.772159], [1.337849, 3.643096, 1.723768], [8.802587, 3.629706, 1.833815], [3.814407, 3.612854, 1.794283], [6.276449, 1.163609, 1.834514], [2.470089, 2.36885, 3.477873], [2.603257, 4.780046, 3.545816], [2.522667, 7.391608, 3.646666], [7.56268, -0.029525, 3.460455], [7.59828, 2.389101, 3.493555], [2.669497, 5.863575, 12.455507], [7.038386, -0.649292, 12.460807], [6.596985, 2.981123, 12.574727], [8.64571, 1.288959, 12.637844], [3.218667, 2.338119, 12.41019], [6.894183, 1.153312, 10.806096], [1.393687, 2.137386, 10.740299], [8.370519, 3.082256, 10.796527], [2.873579, 4.08793, 10.733155], [7.384235, -2.350154, 10.668309], [8.60775, 1.375817, 8.998914], [3.144792, 2.34444, 9.005812], [2.666637, 5.828111, 9.004658], [7.114285, -0.586255, 8.997899], [6.657505, 2.865883, 8.999571], [2.882946, 4.092266, 7.268028], [4.912809, 2.619694, 7.333303], [6.896834, 1.137714, 7.211373], [1.404706, 2.127668, 7.25102], [8.378302, 3.083831, 7.22227], [7.055746, -0.683605, 5.555407], [6.582725, 2.944, 5.498353], [8.642442, 1.310648, 5.398015], [3.236029, 2.334438, 5.589507], [2.694352, 5.893638, 5.563112], [2.663269, -0.161382, 14.504385], [7.437791, 4.736906, 14.574392], [5.325656, -0.342147, 14.414229], [2.396634, 7.386523, 14.359614], [5.110578, 4.708781, 14.60335], [3.929502, 1.102561, 16.307279], [6.343293, -1.438357, 16.321996], [3.793855, 6.006563, 16.310615], [6.314525, 3.497687, 16.335076], [6.387076, 5.988228, 16.391832], [5.049687, 2.367401, 0.043324], [5.033032, 4.870019, 0.043144], [2.57117, -0.082888, 0.02737], [7.541662, 4.843068, 0.047527], [5.084853, -0.090339, 0.041789], [6.272595, 3.612556, 1.789843], [6.306009, 6.128655, 1.7092], [3.829026, 1.144111, 1.82026], [6.298951, -1.357652, 1.798854], [3.797286, 6.134348, 1.820425], [7.436302, 4.857003, 3.480819], [5.083516, -0.19096, 3.545538], [5.001715, 2.420869, 3.646349], [5.074215, 4.946044, 3.458857], [2.629071, -0.093753, 3.490404], [5.173417, 0.925267, 12.447117], [4.550106, 4.279525, 12.467466], [1.538239, 0.477386, 12.420282], [3.734921, -1.245733, 12.531823], [8.220519, 4.837362, 12.434232], [4.403856, 6.090945, 10.801055], [6.377472, 4.592456, 10.744442], [3.405916, 0.593118, 10.789471], [5.37339, -0.877051, 10.720265], [4.916546, 2.621655, 10.692172], [3.637811, -1.118951, 9.009213], [8.107845, 4.823573, 8.994893], [5.152679, 0.866187, 9.006834], [4.630691, 4.371386, 9.005516], [1.689249, 0.384258, 9.010026], [5.364799, -0.874651, 7.270391], [7.400246, -2.348441, 7.337064], [4.412441, 6.10498, 7.217886], [6.371288, 4.611994, 7.247279], [3.407574, 0.599249, 7.230417], [4.569589, 4.285832, 5.552589], [1.615869, 0.459291, 5.499958], [3.668554, -1.171275, 5.399391], [8.205476, 4.82245, 5.590288], [5.176147, 0.921262, 5.562605]]}, "relaxed_by_dft_angstrom": {"symbols": ["Co", "Co", "Co", "Co", "Co", "Co", "Co", "Co", "Co", "Co", "Co", "Co", "Co", "Co", "Co", "Co", "Co", "Co", "Co", "Co", "Co", "Co", "Co", "Co", "Co", "Co", "Co", "Co", "Co", "Co", "Co", "Co", "Co", "Co", "Co", "Co", "Co", "Co", "Co", "Co", "Co", "Co", "Co", "Co", "Co", "Co", "Co", "Co", "Co", "Co", "Sb", "Co", "Co", "Co", "Co", "Co", "Co", "Co", "Co", "Co", "Co", "Co", "Co", "Co", "Co", "Co", "Co", "Co", "Co", "Co", "Co", "Co", "Co", "Co", "Co", "Co", "Co", "Co", "Co", "Co", "Co", "Co", "Co", "Co", "Co", "Co", "Co", "Co", "Co", "Co", "Co", "Co", "Co", "Co", "Co", "Co", "Co", "Co", "Co", "Co"], "cell": [[7.453895, -2.484632, 0.0], [2.484632, 7.453895, 0.0], [0.041411, -0.082821, 18.012229]], "positions": [[7.608111, 2.31746, 14.587153], [2.57206, 2.453773, 14.583767], [2.617409, 4.804084, 14.520954], [5.070466, 2.314551, 14.431089], [7.682344, -0.093286, 14.601641], [8.810216, 3.588165, 16.261741], [3.848273, 3.555453, 16.312623], [6.340711, 1.063521, 16.25432], [1.323781, 1.129702, 16.350751], [1.377414, 3.609605, 16.393088], [2.548639, 7.37202, 0.042925], [7.522772, -0.074257, 0.048164], [7.525801, 2.414653, 0.053106], [2.581076, 2.387817, 0.044321], [2.583827, 4.916241, 0.046651], [1.295947, 1.148012, 1.776451], [1.330178, 3.660962, 1.715853], [8.792981, 3.652097, 1.83386], [3.806226, 3.630203, 1.793577], [6.270577, 1.181476, 1.83338], [2.462366, 2.386324, 3.48332], [2.592028, 4.800857, 3.535577], [2.515895, 7.418222, 3.651517], [7.554575, -0.007866, 3.461391], [7.58342, 2.405985, 3.484124], [2.671908, 5.845784, 12.447094], [7.036242, -0.662809, 12.478888], [6.600018, 2.941681, 12.563717], [8.655163, 1.290325, 12.640038], [3.216655, 2.332037, 12.417253], [6.892141, 1.136014, 10.811105], [1.390124, 2.128557, 10.744567], [8.381666, 3.060131, 10.793578], [2.88334, 4.067639, 10.733671], [7.383515, -2.369499, 10.659561], [8.615115, 1.352695, 8.996923], [3.151595, 2.331575, 9.003127], [2.667836, 5.810912, 9.002444], [7.121667, -0.600503, 8.997891], [6.663889, 2.846063, 8.998581], [2.89039, 4.070789, 7.266693], [4.91902, 2.599967, 7.333976], [6.905782, 1.116291, 7.205776], [1.411409, 2.1107, 7.248124], [8.386948, 3.063991, 7.221066], [7.063812, -0.700024, 5.550316], [6.594611, 2.916291, 5.508058], [8.659846, 1.294067, 5.392661], [3.242365, 2.31513, 5.586599], [2.694613, 5.873189, 5.569691], [2.659353, -0.141751, 14.494094], [7.442833, 4.761749, 14.572491], [5.319503, -0.312603, 14.4331], [2.407843, 7.386604, 14.371848], [5.109607, 4.720188, 14.616916], [3.923536, 1.112176, 16.303552], [6.342434, -1.426941, 16.32253], [3.79132, 6.033074, 16.301134], [6.307459, 3.512021, 16.337097], [6.37309, 6.00572, 16.397266], [5.041706, 2.388016, 0.04642], [5.028329, 4.885834, 0.044578], [2.561449, -0.070706, 0.035031], [7.53702, 4.861919, 0.049979], [5.078942, -0.071338, 0.042621], [6.261882, 3.634783, 1.788503], [6.297744, 6.146054, 1.706233], [3.822074, 1.162782, 1.822455], [6.290603, -1.340273, 1.794007], [3.789869, 6.155901, 1.824126], [7.43227, 4.873724, 3.486739], [5.074076, -0.169772, 3.53615], [4.99707, 2.446929, 3.649546], [5.070186, 4.964694, 3.461524], [2.613983, -0.077172, 3.485555], [5.150252, 0.902298, 12.437387], [4.562973, 4.272907, 12.474182], [1.547648, 0.451121, 12.391543], [3.739349, -1.264455, 12.517718], [8.217531, 4.818971, 12.431011], [4.410168, 6.06813, 10.787988], [6.387345, 4.573925, 10.744154], [3.411574, 0.587305, 10.773045], [5.37902, -0.892982, 10.716689], [4.916119, 2.609936, 10.683569], [3.64702, -1.141366, 9.005678], [8.117049, 4.806983, 8.99474], [5.158178, 0.852073, 9.003907], [4.63694, 4.355915, 9.000257], [1.693839, 0.367387, 9.006364], [5.375017, -0.895249, 7.269151], [7.40369, -2.369176, 7.340011], [4.420875, 6.085262, 7.213252], [6.377382, 4.59215, 7.245286], [3.416917, 0.580636, 7.232257], [4.574424, 4.270481, 5.547213], [1.627717, 0.431371, 5.512834], [3.687181, -1.190332, 5.397708], [8.211023, 4.804207, 5.589721], [5.173989, 0.899878, 5.569172]]}}], "run_times": ["r²SCAN equation of state in the DFT code (1 atoms): 20 s on 16 vCPUs (Intel Xeon).", "vibrations with the learned potential PET-OMat (108 atoms): 93 s on 16 vCPUs (AMD EPYC).", "search for sites, and vibrations, with the learned potential PET-OMat, 4 runs (88 to 108 atoms): 74 to 307 s each on 16 vCPUs (AMD EPYC, Intel Xeon).", "r²SCAN relaxation, 2 runs (108 atoms): 507 to 703 s each on 16 vCPUs (AMD EPYC).", "search for the boundary's structure with the learned potential PET-OMat, 3 runs (88 to 100 atoms): 51 to 63 s each on 16 vCPUs (AMD EPYC).", "r²SCAN relaxation, 11 runs (88 to 100 atoms): 666 to 4,192 s each on 60 vCPUs (AMD EPYC, Intel Xeon)."]}